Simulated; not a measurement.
{"material": "I in Ag at 850 K", "family": "solutes at the grain boundaries of a chip's metals", "design": {"metal": "Ag", "solute": "I", "kelvin": 850}, "subject": "A solute's segregation to high-angle grain boundaries of a metal", "method": "The DFT code: r²SCAN with PAW at 420 eV and Gaussian smearing of 0.2 eV, extrapolated to none, with spin where the host is Ni, and a starting spin on solutes that may keep one. One solute lies in a cube of 108 atoms, or at one of three high-angle boundaries in a periodic bicrystal of 88 to 100. The learned potential PET-OMat (or PET-MAD, for O and F in Ni) picks up to four sites at each, and DFT relaxes them. The boundaries' widths, the harmonic vibrations and the thermal expansion come from such a potential. White and Coghlan's isotherm combines the sites. Each energy is corrected, from DFT's stress, for the strain that the cell would release if the grain could swell or the boundary widen. The boundary's stiffness is the potential's.", "check_against_measurements": {"summary": "Fourteen pairs, eleven in Cu or Ni and one each in Al, Pt and Nb, were compared with tracer diffusion, Auger spectra, microanalysis and boundary energies (among them Divinski and co-workers' on Ag, Bi, Ge and Ni in Cu), whose methods can differ by 0.3 eV, and by 0.9 for Fe in Cu. The change between two solutes, which was tested only in Cu and Ni, was 0.28 eV off, against 0.46 for predicting no change (in Cu alone, 0.27 against 0.34), with 17 of 18 large changes in the right direction, and our values were on average 0.2 eV too strong, and up to 0.5, or 0.7 for Co in Nb, a metal that isn't offered because one of our boundaries in it is unsound. The measured values were about 0.6 of ours, so the error grows with the strength, and none stronger than −1.1 eV was checked outside Fe. In Fe, which isn't offered, ten pairs did worse than predicting no change (0.55 against 0.35). Six more pairs, whose measurements are probably only bounds, came out 0.2 to 0.7 eV stronger than those, and nothing checks a solute in Ag, the deepest site or the added volume. The clean boundaries' energies, which the reports print, failed a check against hot metals (0.92 J/m² in Cu, against 0.63).", "properties": {"free energy of segregation to the boundaries": {"bar": "missed, with an error in a change of 0.28 eV on the fourteen pairs that we picked after seeing the measurements and before calculating, which is just at the bar and beats the 0.46 of predicting no change, and of 0.47 eV, with 12 of 18 large changes in the right direction, under the rules as first written, where predicting no change gives 0.39", "least_change_taken_as_resolved": "0.55 eV"}}, "failed": {"a clean boundary's energy": "an error in a change of 0.60 in the logarithm, against a bar of 0.30 and 0.50 for predicting no change"}}, "limits": "Three ordered boundaries stand for a polycrystal's. The sites fill independently, so solutes neither attract nor repel one another, beyond their own images 7 to 10 Å away. Whether the solute would dissolve or precipitate isn't tested. A site is set aside if the boundary rebuilds around it and stays so without the solute. In the small cell one grain can slide about 1 Å towards a solute. Such sites are kept, and their number is rough. A solute with no preference comes out near −0.05 eV, since the sites that are counted can make several monolayers. A solute with spin starts from one state in each cell, and no lower one is sought. In test cells of non-magnetic metals, of which only Cu's had a grain boundary, other starts lowered none by more than 0.13 eV, except Co in Au (0.7 eV).", "values": [{"property": "volume that one dissolved atom adds", "value": 17.072, "unit": "Å³"}, {"property": "free energy of segregation to the boundaries", "value": -0.613, "unit": "eV"}, {"property": "segregation energy at the deepest site that was calculated", "value": -0.85, "unit": "eV"}], "free_energy_of_segregation_eV_by_kelvin": {"400": -0.697, "500": -0.677, "600": -0.658, "700": -0.64, "800": -0.622, "900": -0.605}, "report": "Ag is fcc here, with a = 4.105 Å and a bulk modulus of 102 GPa.\nIn the grain, I (in place of one Ag, 12 neighbours at 3.02 Å and the next at 4.12) changes the volume by +17.07 Å³, or +99% of one Ag atom's. The learned potential PET-OMat relaxed that cell, and r²SCAN's forces on it were too small to ask for a further step.\nThe energy to move one I from the grain to each site, without vibrations, so that a negative one attracts it. The learned potential PET-OMat picked and first relaxed these sites, and r²SCAN in the DFT code relaxed them further wherever its forces asked for that. A site's number names a place in that clean boundary, and is the same for every solute in this metal. Its count can take in other sites that are nearly alike.\n  Σ5(210) tilt, clean 0.58 J/m² at 0 K:\n    -0.85 eV, counted as 5.3 sites/nm² (in place of one Ag, 0.1 Å from site 3, 12 neighbours at 3.09–3.24 Å and the next at 4.10)\n    -0.82 eV, counted as 10.6 sites/nm² (in place of one Ag, 0.4 Å from site 1, with like sites only 2.62 Å apart, 10 neighbours at 2.69–3.45 Å and the next at 3.88)\n    -0.70 eV, counted as 10.6 sites/nm² (in place of one Ag, 0.7 Å from site 2, 5 neighbours at 2.91–2.98 Å and the next at 3.27)\n  Σ9(221) tilt, clean 0.45 J/m² at 0 K:\n    -0.40 eV, counted as 7.9 sites/nm² (in place of one Ag, 0.3 Å from site 3, with like sites only 2.90 Å apart, 11 neighbours at 2.78–3.30 Å and the next at 3.79)\n    -0.39 eV, counted as 7.9 sites/nm² (in place of one Ag, 0.1 Å from site 1, with like sites only 2.90 Å apart, 10 neighbours at 2.86–3.12 Å and the next at 3.96)\n    -0.37 eV, counted as 7.9 sites/nm² (in place of one Ag, 0.5 Å from site 5, with like sites only 2.90 Å apart, 13 neighbours at 2.91–3.64 Å and the next at 4.25)\n  Σ5(100) twist, clean 0.47 J/m² at 0 K:\n    -0.81 eV, counted as 4.7 sites/nm² (in place of one Ag, 0.1 Å from site 2, 12 neighbours at 3.05–3.24 Å and the next at 4.03)\n    -0.75 eV, counted as 4.7 sites/nm² (in place of one Ag, 0.3 Å from site 4, 12 neighbours at 3.06–3.22 Å and the next at 4.02)\n    -0.74 eV, counted as 19.0 sites/nm² (in place of one Ag, 0.3 Å from site 1, with like sites only 2.71 Å apart, 10 neighbours at 2.79–3.27 Å and the next at 3.56)\nTo the three boundaries together, at 850 K and a quarter of a monolayer, the free energy of segregation is -0.61 eV. It would be -0.80 without the vibrations and thermal expansion, which are the learned potential's, on the structures that it relaxed.", "cells": [{"cell": "clean grain", "dft_version": "0.2.0", "k_mesh": [6, 6, 6], "energy_eV": -821225.5032094361, "stress_GPa": [[0.0319, -0.0, 0.0], [-0.0, 0.0319, -0.0], [0.0, -0.0, 0.0319]], "total_site_moment_bohr_magnetons": 0.0, "start_made_by": "the ideal lattice", "start_angstrom": {"symbols": ["Ag", "Ag", "Ag", "Ag", "Ag", "Ag", "Ag", "Ag", "Ag", "Ag", "Ag", "Ag", "Ag", "Ag", "Ag", "Ag", "Ag", "Ag", "Ag", "Ag", "Ag", "Ag", "Ag", "Ag", "Ag", "Ag", "Ag", "Ag", "Ag", "Ag", "Ag", "Ag", "Ag", "Ag", "Ag", "Ag", "Ag", "Ag", "Ag", "Ag", "Ag", "Ag", "Ag", "Ag", "Ag", "Ag", "Ag", "Ag", "Ag", "Ag", "Ag", "Ag", "Ag", "Ag", "Ag", "Ag", "Ag", "Ag", "Ag", "Ag", "Ag", "Ag", "Ag", "Ag", "Ag", "Ag", "Ag", "Ag", "Ag", "Ag", "Ag", "Ag", "Ag", "Ag", "Ag", "Ag", "Ag", "Ag", "Ag", "Ag", "Ag", "Ag", "Ag", "Ag", "Ag", "Ag", "Ag", "Ag", "Ag", "Ag", "Ag", "Ag", "Ag", "Ag", "Ag", "Ag", "Ag", "Ag", "Ag", "Ag", "Ag", "Ag", "Ag", "Ag", "Ag", "Ag", "Ag", "Ag"], "cell": [[12.3144, 0.0, 0.0], [0.0, 12.3144, 0.0], [0.0, 0.0, 12.3144]], "positions": [[0.0, 0.0, 0.0], [0.0, 2.0524, 2.0524], [2.0524, 0.0, 2.0524], [2.0524, 2.0524, 0.0], [0.0, 0.0, 4.1048], [0.0, 2.0524, 6.1572], [2.0524, 0.0, 6.1572], [2.0524, 2.0524, 4.1048], [0.0, 0.0, 8.2096], [0.0, 2.0524, 10.262], [2.0524, 0.0, 10.262], [2.0524, 2.0524, 8.2096], [0.0, 4.1048, 0.0], [0.0, 6.1572, 2.0524], [2.0524, 4.1048, 2.0524], [2.0524, 6.1572, 0.0], [0.0, 4.1048, 4.1048], [0.0, 6.1572, 6.1572], [2.0524, 4.1048, 6.1572], [2.0524, 6.1572, 4.1048], [0.0, 4.1048, 8.2096], [0.0, 6.1572, 10.262], [2.0524, 4.1048, 10.262], [2.0524, 6.1572, 8.2096], [0.0, 8.2096, 0.0], [0.0, 10.262, 2.0524], [2.0524, 8.2096, 2.0524], [2.0524, 10.262, 0.0], [0.0, 8.2096, 4.1048], [0.0, 10.262, 6.1572], [2.0524, 8.2096, 6.1572], [2.0524, 10.262, 4.1048], [0.0, 8.2096, 8.2096], [0.0, 10.262, 10.262], [2.0524, 8.2096, 10.262], [2.0524, 10.262, 8.2096], [4.1048, 0.0, 0.0], [4.1048, 2.0524, 2.0524], [6.1572, 0.0, 2.0524], [6.1572, 2.0524, 0.0], [4.1048, 0.0, 4.1048], [4.1048, 2.0524, 6.1572], [6.1572, 0.0, 6.1572], [6.1572, 2.0524, 4.1048], [4.1048, 0.0, 8.2096], [4.1048, 2.0524, 10.262], [6.1572, 0.0, 10.262], [6.1572, 2.0524, 8.2096], [4.1048, 4.1048, 0.0], [4.1048, 6.1572, 2.0524], [6.1572, 4.1048, 2.0524], [6.1572, 6.1572, 0.0], [4.1048, 4.1048, 4.1048], [4.1048, 6.1572, 6.1572], [6.1572, 4.1048, 6.1572], [6.1572, 6.1572, 4.1048], [4.1048, 4.1048, 8.2096], [4.1048, 6.1572, 10.262], [6.1572, 4.1048, 10.262], [6.1572, 6.1572, 8.2096], [4.1048, 8.2096, 0.0], [4.1048, 10.262, 2.0524], [6.1572, 8.2096, 2.0524], [6.1572, 10.262, 0.0], [4.1048, 8.2096, 4.1048], [4.1048, 10.262, 6.1572], [6.1572, 8.2096, 6.1572], [6.1572, 10.262, 4.1048], [4.1048, 8.2096, 8.2096], [4.1048, 10.262, 10.262], [6.1572, 8.2096, 10.262], [6.1572, 10.262, 8.2096], [8.2096, 0.0, 0.0], [8.2096, 2.0524, 2.0524], [10.262, 0.0, 2.0524], [10.262, 2.0524, 0.0], [8.2096, 0.0, 4.1048], [8.2096, 2.0524, 6.1572], [10.262, 0.0, 6.1572], [10.262, 2.0524, 4.1048], [8.2096, 0.0, 8.2096], [8.2096, 2.0524, 10.262], [10.262, 0.0, 10.262], [10.262, 2.0524, 8.2096], [8.2096, 4.1048, 0.0], [8.2096, 6.1572, 2.0524], [10.262, 4.1048, 2.0524], [10.262, 6.1572, 0.0], [8.2096, 4.1048, 4.1048], [8.2096, 6.1572, 6.1572], [10.262, 4.1048, 6.1572], [10.262, 6.1572, 4.1048], [8.2096, 4.1048, 8.2096], [8.2096, 6.1572, 10.262], [10.262, 4.1048, 10.262], [10.262, 6.1572, 8.2096], [8.2096, 8.2096, 0.0], [8.2096, 10.262, 2.0524], [10.262, 8.2096, 2.0524], [10.262, 10.262, 0.0], [8.2096, 8.2096, 4.1048], [8.2096, 10.262, 6.1572], [10.262, 8.2096, 6.1572], [10.262, 10.262, 4.1048], [8.2096, 8.2096, 8.2096], [8.2096, 10.262, 10.262], [10.262, 8.2096, 10.262], [10.262, 10.262, 8.2096]]}, "relaxed_by_dft_angstrom": {"symbols": ["Ag", "Ag", "Ag", "Ag", "Ag", "Ag", "Ag", "Ag", "Ag", "Ag", "Ag", "Ag", "Ag", "Ag", "Ag", "Ag", "Ag", "Ag", "Ag", "Ag", "Ag", "Ag", "Ag", "Ag", "Ag", "Ag", "Ag", "Ag", "Ag", "Ag", "Ag", "Ag", "Ag", "Ag", "Ag", "Ag", "Ag", "Ag", "Ag", "Ag", "Ag", "Ag", "Ag", "Ag", "Ag", "Ag", "Ag", "Ag", "Ag", "Ag", "Ag", "Ag", "Ag", "Ag", "Ag", "Ag", "Ag", "Ag", "Ag", "Ag", "Ag", "Ag", "Ag", "Ag", "Ag", "Ag", "Ag", "Ag", "Ag", "Ag", "Ag", "Ag", "Ag", "Ag", "Ag", "Ag", "Ag", "Ag", "Ag", "Ag", "Ag", "Ag", "Ag", "Ag", "Ag", "Ag", "Ag", "Ag", "Ag", "Ag", "Ag", "Ag", "Ag", "Ag", "Ag", "Ag", "Ag", "Ag", "Ag", "Ag", "Ag", "Ag", "Ag", "Ag", "Ag", "Ag", "Ag", "Ag"], "cell": [[12.3144, 0.0, 0.0], [0.0, 12.3144, 0.0], [0.0, 0.0, 12.3144]], "positions": [[0.0, 0.0, 0.0], [0.0, 2.0524, 2.0524], [2.0524, 0.0, 2.0524], [2.0524, 2.0524, 0.0], [0.0, 0.0, 4.1048], [0.0, 2.0524, 6.1572], [2.0524, 0.0, 6.1572], [2.0524, 2.0524, 4.1048], [0.0, 0.0, 8.2096], [0.0, 2.0524, 10.262], [2.0524, 0.0, 10.262], [2.0524, 2.0524, 8.2096], [0.0, 4.1048, 0.0], [0.0, 6.1572, 2.0524], [2.0524, 4.1048, 2.0524], [2.0524, 6.1572, 0.0], [0.0, 4.1048, 4.1048], [0.0, 6.1572, 6.1572], [2.0524, 4.1048, 6.1572], [2.0524, 6.1572, 4.1048], [0.0, 4.1048, 8.2096], [0.0, 6.1572, 10.262], [2.0524, 4.1048, 10.262], [2.0524, 6.1572, 8.2096], [0.0, 8.2096, 0.0], [0.0, 10.262, 2.0524], [2.0524, 8.2096, 2.0524], [2.0524, 10.262, 0.0], [0.0, 8.2096, 4.1048], [0.0, 10.262, 6.1572], [2.0524, 8.2096, 6.1572], [2.0524, 10.262, 4.1048], [0.0, 8.2096, 8.2096], [0.0, 10.262, 10.262], [2.0524, 8.2096, 10.262], [2.0524, 10.262, 8.2096], [4.1048, 0.0, 0.0], [4.1048, 2.0524, 2.0524], [6.1572, 0.0, 2.0524], [6.1572, 2.0524, 0.0], [4.1048, 0.0, 4.1048], [4.1048, 2.0524, 6.1572], [6.1572, 0.0, 6.1572], [6.1572, 2.0524, 4.1048], [4.1048, 0.0, 8.2096], [4.1048, 2.0524, 10.262], [6.1572, 0.0, 10.262], [6.1572, 2.0524, 8.2096], [4.1048, 4.1048, 0.0], [4.1048, 6.1572, 2.0524], [6.1572, 4.1048, 2.0524], [6.1572, 6.1572, 0.0], [4.1048, 4.1048, 4.1048], [4.1048, 6.1572, 6.1572], [6.1572, 4.1048, 6.1572], [6.1572, 6.1572, 4.1048], [4.1048, 4.1048, 8.2096], [4.1048, 6.1572, 10.262], [6.1572, 4.1048, 10.262], [6.1572, 6.1572, 8.2096], [4.1048, 8.2096, 0.0], [4.1048, 10.262, 2.0524], [6.1572, 8.2096, 2.0524], [6.1572, 10.262, 0.0], [4.1048, 8.2096, 4.1048], [4.1048, 10.262, 6.1572], [6.1572, 8.2096, 6.1572], [6.1572, 10.262, 4.1048], [4.1048, 8.2096, 8.2096], [4.1048, 10.262, 10.262], [6.1572, 8.2096, 10.262], [6.1572, 10.262, 8.2096], [8.2096, 0.0, 0.0], [8.2096, 2.0524, 2.0524], [10.262, 0.0, 2.0524], [10.262, 2.0524, 0.0], [8.2096, 0.0, 4.1048], [8.2096, 2.0524, 6.1572], [10.262, 0.0, 6.1572], [10.262, 2.0524, 4.1048], [8.2096, 0.0, 8.2096], [8.2096, 2.0524, 10.262], [10.262, 0.0, 10.262], [10.262, 2.0524, 8.2096], [8.2096, 4.1048, 0.0], [8.2096, 6.1572, 2.0524], [10.262, 4.1048, 2.0524], [10.262, 6.1572, 0.0], [8.2096, 4.1048, 4.1048], [8.2096, 6.1572, 6.1572], [10.262, 4.1048, 6.1572], [10.262, 6.1572, 4.1048], [8.2096, 4.1048, 8.2096], [8.2096, 6.1572, 10.262], [10.262, 4.1048, 10.262], [10.262, 6.1572, 8.2096], [8.2096, 8.2096, 0.0], [8.2096, 10.262, 2.0524], [10.262, 8.2096, 2.0524], [10.262, 10.262, 0.0], [8.2096, 8.2096, 4.1048], [8.2096, 10.262, 6.1572], [10.262, 8.2096, 6.1572], [10.262, 10.262, 4.1048], [8.2096, 8.2096, 8.2096], [8.2096, 10.262, 10.262], [10.262, 8.2096, 10.262], [10.262, 10.262, 8.2096]]}}, {"cell": "grain with one I", "site": "in place of one Ag, 12 neighbours at 3.02 Å and the next at 4.12", "energy_from_the_grain_eV": 0.0, "k_mesh": [6, 6, 6], "energy_eV": -821148.22179154, "stress_GPa": [[-0.9024, -0.0, -0.0], [-0.0, -0.9024, -0.0], [-0.0, -0.0, -0.9024]], "total_site_moment_bohr_magnetons": 0.0, "start_made_by": "relaxation in the learned potential PET-OMat", "start_angstrom": {"symbols": ["I", "Ag", "Ag", "Ag", "Ag", "Ag", "Ag", "Ag", "Ag", "Ag", "Ag", "Ag", "Ag", "Ag", "Ag", "Ag", "Ag", "Ag", "Ag", "Ag", "Ag", "Ag", "Ag", "Ag", "Ag", "Ag", "Ag", "Ag", "Ag", "Ag", "Ag", "Ag", "Ag", "Ag", "Ag", "Ag", "Ag", "Ag", "Ag", "Ag", "Ag", "Ag", "Ag", "Ag", "Ag", "Ag", "Ag", "Ag", "Ag", "Ag", "Ag", "Ag", "Ag", "Ag", "Ag", "Ag", "Ag", "Ag", "Ag", "Ag", "Ag", "Ag", "Ag", "Ag", "Ag", "Ag", "Ag", "Ag", "Ag", "Ag", "Ag", "Ag", "Ag", "Ag", "Ag", "Ag", "Ag", "Ag", "Ag", "Ag", "Ag", "Ag", "Ag", "Ag", "Ag", "Ag", "Ag", "Ag", "Ag", "Ag", "Ag", "Ag", "Ag", "Ag", "Ag", "Ag", "Ag", "Ag", "Ag", "Ag", "Ag", "Ag", "Ag", "Ag", "Ag", "Ag", "Ag", "Ag"], "cell": [[12.3144, 0.0, 0.0], [0.0, 12.3144, 0.0], [0.0, 0.0, 12.3144]], "positions": [[0.001142, 0.002503, 0.005775], [0.001142, 2.140513, 2.143785], [2.139151, 0.002503, 2.143785], [2.139151, 2.140513, 0.005775], [0.001142, 0.002503, 4.12742], [0.001142, 2.061624, 6.162975], [2.060262, 0.002503, 6.162975], [2.064857, 2.066219, 4.12955], [0.001142, 0.002503, 8.19853], [0.001142, 2.140513, 10.182165], [2.139151, 0.002503, 10.182165], [2.064857, 2.066219, 8.1964], [0.001142, 4.124149, 0.005775], [0.001142, 6.159703, 2.064896], [2.064857, 4.126279, 2.069491], [2.060262, 6.159703, 0.005775], [0.001142, 4.135341, 4.138613], [0.001142, 6.159703, 6.162975], [2.062496, 4.113173, 6.162975], [2.062496, 6.159703, 4.116445], [0.001142, 4.135341, 8.187337], [0.001142, 6.159703, 10.261054], [2.064857, 4.126279, 10.25646], [2.062496, 6.159703, 8.209505], [0.001142, 8.195258, 0.005775], [0.001142, 10.178893, 2.143785], [2.064857, 8.193128, 2.069491], [2.139151, 10.178893, 0.005775], [0.001142, 8.184065, 4.138613], [0.001142, 10.257782, 6.162975], [2.062496, 8.206234, 6.162975], [2.064857, 10.253188, 4.12955], [0.001142, 8.184065, 8.187337], [0.001142, 10.178893, 10.182165], [2.064857, 8.193128, 10.25646], [2.064857, 10.253188, 8.1964], [4.122787, 0.002503, 0.005775], [4.124917, 2.066219, 2.069491], [6.158342, 0.002503, 2.064896], [6.158342, 2.061624, 0.005775], [4.133979, 0.002503, 4.138613], [4.111811, 2.063858, 6.162975], [6.158342, 0.002503, 6.162975], [6.158342, 2.063858, 4.116445], [4.133979, 0.002503, 8.187337], [4.124917, 2.066219, 10.25646], [6.158342, 0.002503, 10.261054], [6.158342, 2.063858, 8.209505], [4.133979, 4.135341, 0.005775], [4.111811, 6.159703, 2.06713], [6.158342, 4.113173, 2.06713], [6.158342, 6.159703, 0.005775], [4.111352, 4.112714, 4.115986], [4.110989, 6.159703, 6.162975], [6.158342, 4.11235, 6.162975], [6.158342, 6.159703, 4.115622], [4.111352, 4.112714, 8.209965], [4.111811, 6.159703, 10.258821], [6.158342, 4.113173, 10.258821], [6.158342, 6.159703, 8.210328], [4.133979, 8.184065, 0.005775], [4.124917, 10.253188, 2.069491], [6.158342, 8.206234, 2.06713], [6.158342, 10.257782, 0.005775], [4.111352, 8.206693, 4.115986], [4.111811, 10.255549, 6.162975], [6.158342, 8.207056, 6.162975], [6.158342, 10.255549, 4.116445], [4.111352, 8.206693, 8.209965], [4.124917, 10.253188, 10.25646], [6.158342, 8.206234, 10.258821], [6.158342, 10.255549, 8.209505], [8.193896, 0.002503, 0.005775], [8.191766, 2.066219, 2.069491], [10.177532, 0.002503, 2.143785], [10.177532, 2.140513, 0.005775], [8.182704, 0.002503, 4.138613], [8.204872, 2.063858, 6.162975], [10.256421, 0.002503, 6.162975], [10.251826, 2.066219, 4.12955], [8.182704, 0.002503, 8.187337], [8.191766, 2.066219, 10.25646], [10.177532, 0.002503, 10.182165], [10.251826, 2.066219, 8.1964], [8.182704, 4.135341, 0.005775], [8.204872, 6.159703, 2.06713], [10.251826, 4.126279, 2.069491], [10.256421, 6.159703, 0.005775], [8.205331, 4.112714, 4.115986], [8.205694, 6.159703, 6.162975], [10.254187, 4.113173, 6.162975], [10.254187, 6.159703, 4.116445], [8.205331, 4.112714, 8.209965], [8.204872, 6.159703, 10.258821], [10.251826, 4.126279, 10.25646], [10.254187, 6.159703, 8.209505], [8.182704, 8.184065, 0.005775], [8.191766, 10.253188, 2.069491], [10.251826, 8.193128, 2.069491], [10.177532, 10.178893, 0.005775], [8.205331, 8.206693, 4.115986], [8.204872, 10.255549, 6.162975], [10.254187, 8.206234, 6.162975], [10.251826, 10.253188, 4.12955], [8.205331, 8.206693, 8.209965], [8.191766, 10.253188, 10.25646], [10.251826, 8.193128, 10.25646], [10.251826, 10.253188, 8.1964]]}, "relaxed_by_dft_angstrom": {"symbols": ["I", "Ag", "Ag", "Ag", "Ag", "Ag", "Ag", "Ag", "Ag", "Ag", "Ag", "Ag", "Ag", "Ag", "Ag", "Ag", "Ag", "Ag", "Ag", "Ag", "Ag", "Ag", "Ag", "Ag", "Ag", "Ag", "Ag", "Ag", "Ag", "Ag", "Ag", "Ag", "Ag", "Ag", "Ag", "Ag", "Ag", "Ag", "Ag", "Ag", "Ag", "Ag", "Ag", "Ag", "Ag", "Ag", "Ag", "Ag", "Ag", "Ag", "Ag", "Ag", "Ag", "Ag", "Ag", "Ag", "Ag", "Ag", "Ag", "Ag", "Ag", "Ag", "Ag", "Ag", "Ag", "Ag", "Ag", "Ag", "Ag", "Ag", "Ag", "Ag", "Ag", "Ag", "Ag", "Ag", "Ag", "Ag", "Ag", "Ag", "Ag", "Ag", "Ag", "Ag", "Ag", "Ag", "Ag", "Ag", "Ag", "Ag", "Ag", "Ag", "Ag", "Ag", "Ag", "Ag", "Ag", "Ag", "Ag", "Ag", "Ag", "Ag", "Ag", "Ag", "Ag", "Ag", "Ag", "Ag"], "cell": [[12.3144, 0.0, 0.0], [0.0, 12.3144, 0.0], [0.0, 0.0, 12.3144]], "positions": [[0.001142, 0.002503, 0.005775], [0.001142, 2.140513, 2.143785], [2.139152, 0.002503, 2.143785], [2.139152, 2.140513, 0.005775], [0.001142, 0.002503, 4.12742], [0.001142, 2.061624, 6.162975], [2.060263, 0.002503, 6.162975], [2.064857, 2.066219, 4.12955], [0.001142, 0.002503, 8.19853], [0.001142, 2.140513, 10.182165], [2.139152, 0.002503, 10.182165], [2.064857, 2.066219, 8.1964], [0.001142, 4.124149, 0.005775], [0.001142, 6.159703, 2.064896], [2.064857, 4.126279, 2.069491], [2.060263, 6.159703, 0.005775], [0.001142, 4.135341, 4.138613], [0.001142, 6.159703, 6.162975], [2.062496, 4.113173, 6.162975], [2.062496, 6.159703, 4.116445], [0.001142, 4.135341, 8.187337], [0.001142, 6.159703, 10.261054], [2.064857, 4.126279, 10.25646], [2.062496, 6.159703, 8.209505], [0.001142, 8.195258, 0.005775], [0.001142, 10.178893, 2.143785], [2.064857, 8.193128, 2.069491], [2.139152, 10.178893, 0.005775], [0.001142, 8.184065, 4.138613], [0.001142, 10.257782, 6.162975], [2.062496, 8.206234, 6.162975], [2.064857, 10.253188, 4.12955], [0.001142, 8.184065, 8.187337], [0.001142, 10.178893, 10.182165], [2.064857, 8.193128, 10.25646], [2.064857, 10.253188, 8.1964], [4.122787, 0.002503, 0.005775], [4.124917, 2.066219, 2.069491], [6.158342, 0.002503, 2.064896], [6.158342, 2.061624, 0.005775], [4.133979, 0.002503, 4.138613], [4.111811, 2.063858, 6.162975], [6.158342, 0.002503, 6.162975], [6.158342, 2.063858, 4.116445], [4.133979, 0.002503, 8.187337], [4.124917, 2.066219, 10.25646], [6.158342, 0.002503, 10.261054], [6.158342, 2.063858, 8.209505], [4.133979, 4.135341, 0.005775], [4.111811, 6.159703, 2.06713], [6.158342, 4.113173, 2.06713], [6.158342, 6.159703, 0.005775], [4.111352, 4.112714, 4.115986], [4.110989, 6.159703, 6.162975], [6.158342, 4.11235, 6.162975], [6.158342, 6.159703, 4.115622], [4.111352, 4.112714, 8.209965], [4.111811, 6.159703, 10.258821], [6.158342, 4.113173, 10.258821], [6.158342, 6.159703, 8.210328], [4.133979, 8.184065, 0.005775], [4.124917, 10.253188, 2.069491], [6.158342, 8.206234, 2.06713], [6.158342, 10.257782, 0.005775], [4.111352, 8.206693, 4.115986], [4.111811, 10.255549, 6.162975], [6.158342, 8.207056, 6.162975], [6.158342, 10.255549, 4.116445], [4.111352, 8.206693, 8.209965], [4.124917, 10.253188, 10.25646], [6.158342, 8.206234, 10.258821], [6.158342, 10.255549, 8.209505], [8.193896, 0.002503, 0.005775], [8.191766, 2.066219, 2.069491], [10.177532, 0.002503, 2.143785], [10.177532, 2.140513, 0.005775], [8.182704, 0.002503, 4.138613], [8.204872, 2.063858, 6.162975], [10.256421, 0.002503, 6.162975], [10.251826, 2.066219, 4.12955], [8.182704, 0.002503, 8.187337], [8.191766, 2.066219, 10.25646], [10.177532, 0.002503, 10.182165], [10.251826, 2.066219, 8.1964], [8.182704, 4.135341, 0.005775], [8.204872, 6.159703, 2.06713], [10.251826, 4.126279, 2.069491], [10.256421, 6.159703, 0.005775], [8.205331, 4.112714, 4.115986], [8.205694, 6.159703, 6.162975], [10.254187, 4.113173, 6.162975], [10.254187, 6.159703, 4.116445], [8.205331, 4.112714, 8.209965], [8.204872, 6.159703, 10.258821], [10.251826, 4.126279, 10.25646], [10.254187, 6.159703, 8.209505], [8.182704, 8.184065, 0.005775], [8.191766, 10.253188, 2.069491], [10.251826, 8.193128, 2.069491], [10.177532, 10.178893, 0.005775], [8.205331, 8.206693, 4.115986], [8.204872, 10.255549, 6.162975], [10.254187, 8.206234, 6.162975], [10.251826, 10.253188, 4.12955], [8.205331, 8.206693, 8.209965], [8.191766, 10.253188, 10.25646], [10.251826, 8.193128, 10.25646], [10.251826, 10.253188, 8.1964]]}}, {"cell": "clean Σ5(210) tilt boundary", "dft_version": "0.2.0", "k_mesh": [4, 4, 2], "energy_eV": -669141.2362920506, "stress_GPa": [[1.3057, 0.0132, -0.051], [0.0132, 1.2014, -0.0034], [-0.051, -0.0034, -0.1308]], "total_site_moment_bohr_magnetons": 0.0, "start_made_by": "relaxation in the learned potential PET-OMat", "start_angstrom": {"symbols": ["Ag", "Ag", "Ag", "Ag", "Ag", "Ag", "Ag", "Ag", "Ag", "Ag", "Ag", "Ag", "Ag", "Ag", "Ag", "Ag", "Ag", "Ag", "Ag", "Ag", "Ag", "Ag", "Ag", "Ag", "Ag", "Ag", "Ag", "Ag", "Ag", "Ag", "Ag", "Ag", "Ag", "Ag", "Ag", "Ag", "Ag", "Ag", "Ag", "Ag", "Ag", "Ag", "Ag", "Ag", "Ag", "Ag", "Ag", "Ag", "Ag", "Ag", "Ag", "Ag", "Ag", "Ag", "Ag", "Ag", "Ag", "Ag", "Ag", "Ag", "Ag", "Ag", "Ag", "Ag", "Ag", "Ag", "Ag", "Ag", "Ag", "Ag", "Ag", "Ag", "Ag", "Ag", "Ag", "Ag", "Ag", "Ag", "Ag", "Ag", "Ag", "Ag", "Ag", "Ag", "Ag", "Ag", "Ag", "Ag"], "cell": [[8.2096, 0.0, 0.0], [0.0, 9.178612, 0.0], [-2.086607, -0.99435, 21.018016]], "positions": [[4.089024, 8.256293, 16.627989], [6.142003, 0.903099, 17.234686], [4.088238, 2.681106, 18.264628], [4.086568, -0.025591, 19.234458], [6.138613, 1.785437, 20.091038], [6.138216, -0.969937, 21.029287], [2.067226, 1.858345, 0.949521], [4.119271, 3.669373, 1.806101], [4.117601, 0.962676, 2.775931], [2.063837, 2.740683, 3.805873], [2.064415, -0.023205, 4.41257], [4.09485, 1.889257, 15.314004], [6.152598, 3.696164, 14.006377], [2.047159, 0.931087, 13.394127], [4.10083, 2.707846, 12.372194], [4.102263, 0.012988, 11.399989], [2.05052, 1.821891, 10.520279], [4.103576, 3.630794, 9.64057], [4.10501, 0.935936, 8.668365], [6.158681, 2.712695, 7.646432], [2.053241, -0.052382, 7.034182], [4.11099, 1.754525, 5.726555], [6.141424, 3.666987, 16.627989], [-0.015197, 5.492405, 17.234686], [6.140638, 7.270412, 18.264628], [6.138968, 4.563715, 19.234458], [-0.018587, 6.374743, 20.091038], [-0.018984, 3.619369, 21.029287], [4.119626, 6.447651, 0.949521], [6.171671, 8.258678, 1.806101], [6.170001, 5.551982, 2.775931], [4.116237, 7.329989, 3.805873], [4.116815, 4.566101, 4.41257], [6.14725, 6.478562, 15.314004], [-0.004602, 8.28547, 14.006377], [4.099559, 5.520393, 13.394127], [6.15323, 7.297152, 12.372194], [6.154663, 4.602294, 11.399989], [4.10292, 6.411197, 10.520279], [6.155976, 8.2201, 9.64057], [6.15741, 5.525242, 8.668365], [0.001481, 7.302001, 7.646432], [4.105641, 4.536924, 7.034182], [6.16339, 6.343831, 5.726555], [-0.015776, 8.256293, 16.627989], [2.037203, 0.903099, 17.234686], [-0.016562, 2.681106, 18.264628], [-0.018232, -0.025591, 19.234458], [2.033813, 1.785437, 20.091038], [2.033416, -0.969937, 21.029287], [6.172026, 1.858345, 0.949521], [0.014471, 3.669373, 1.806101], [0.012801, 0.962676, 2.775931], [6.168637, 2.740683, 3.805873], [6.169215, -0.023205, 4.41257], [-0.00995, 1.889257, 15.314004], [2.047798, 3.696164, 14.006377], [6.151959, 0.931087, 13.394127], [-0.00397, 2.707846, 12.372194], [-0.002537, 0.012988, 11.399989], [6.15532, 1.821891, 10.520279], [-0.001224, 3.630794, 9.64057], [0.00021, 0.935936, 8.668365], [2.053881, 2.712695, 7.646432], [6.158041, -0.052382, 7.034182], [0.00619, 1.754525, 5.726555], [2.036624, 3.666987, 16.627989], [4.089603, 5.492405, 17.234686], [2.035838, 7.270412, 18.264628], [2.034168, 4.563715, 19.234458], [4.086213, 6.374743, 20.091038], [4.085816, 3.619369, 21.029287], [0.014826, 6.447651, 0.949521], [2.066871, 8.258678, 1.806101], [2.065201, 5.551982, 2.775931], [0.011437, 7.329989, 3.805873], [0.012015, 4.566101, 4.41257], [2.04245, 6.478562, 15.314004], [4.100198, 8.28547, 14.006377], [-0.005241, 5.520393, 13.394127], [2.04843, 7.297152, 12.372194], [2.049863, 4.602294, 11.399989], [-0.00188, 6.411197, 10.520279], [2.051176, 8.2201, 9.64057], [2.05261, 5.525242, 8.668365], [4.106281, 7.302001, 7.646432], [0.000841, 4.536924, 7.034182], [2.05859, 6.343831, 5.726555]]}, "relaxed_by_dft_angstrom": {"symbols": ["Ag", "Ag", "Ag", "Ag", "Ag", "Ag", "Ag", "Ag", "Ag", "Ag", "Ag", "Ag", "Ag", "Ag", "Ag", "Ag", "Ag", "Ag", "Ag", "Ag", "Ag", "Ag", "Ag", "Ag", "Ag", "Ag", "Ag", "Ag", "Ag", "Ag", "Ag", "Ag", "Ag", "Ag", "Ag", "Ag", "Ag", "Ag", "Ag", "Ag", "Ag", "Ag", "Ag", "Ag", "Ag", "Ag", "Ag", "Ag", "Ag", "Ag", "Ag", "Ag", "Ag", "Ag", "Ag", "Ag", "Ag", "Ag", "Ag", "Ag", "Ag", "Ag", "Ag", "Ag", "Ag", "Ag", "Ag", "Ag", "Ag", "Ag", "Ag", "Ag", "Ag", "Ag", "Ag", "Ag", "Ag", "Ag", "Ag", "Ag", "Ag", "Ag", "Ag", "Ag", "Ag", "Ag", "Ag", "Ag"], "cell": [[8.2096, 0.0, 0.0], [0.0, 9.178612, 0.0], [-2.086607, -0.99435, 21.018016]], "positions": [[4.089024, 8.256293, 16.627989], [6.142003, 0.903099, 17.234686], [4.088238, 2.681106, 18.264628], [4.086568, -0.025591, 19.234458], [6.138613, 1.785437, 20.091038], [6.138216, -0.969937, 21.029287], [2.067226, 1.858345, 0.949521], [4.119271, 3.669373, 1.806101], [4.117601, 0.962676, 2.775931], [2.063837, 2.740683, 3.805873], [2.064415, -0.023205, 4.41257], [4.09485, 1.889257, 15.314004], [6.152598, 3.696164, 14.006377], [2.047159, 0.931087, 13.394127], [4.10083, 2.707846, 12.372194], [4.102263, 0.012988, 11.399989], [2.05052, 1.821891, 10.520279], [4.103576, 3.630794, 9.64057], [4.10501, 0.935936, 8.668365], [6.158681, 2.712695, 7.646432], [2.053241, -0.052382, 7.034182], [4.11099, 1.754525, 5.726555], [6.141424, 3.666987, 16.627989], [-0.015197, 5.492405, 17.234686], [6.140638, 7.270412, 18.264628], [6.138968, 4.563715, 19.234458], [-0.018587, 6.374743, 20.091038], [-0.018984, 3.619369, 21.029287], [4.119626, 6.447651, 0.949521], [6.171671, 8.258679, 1.806101], [6.170001, 5.551982, 2.775931], [4.116237, 7.329989, 3.805873], [4.116815, 4.566101, 4.41257], [6.14725, 6.478563, 15.314004], [-0.004602, 8.28547, 14.006377], [4.099559, 5.520393, 13.394127], [6.15323, 7.297152, 12.372194], [6.154663, 4.602294, 11.399989], [4.10292, 6.411197, 10.520279], [6.155976, 8.2201, 9.64057], [6.15741, 5.525242, 8.668365], [0.001481, 7.302001, 7.646432], [4.105641, 4.536924, 7.034182], [6.16339, 6.343831, 5.726555], [-0.015776, 8.256293, 16.627989], [2.037203, 0.903099, 17.234686], [-0.016562, 2.681106, 18.264628], [-0.018232, -0.025591, 19.234458], [2.033813, 1.785437, 20.091038], [2.033416, -0.969937, 21.029287], [6.172026, 1.858345, 0.949521], [0.014471, 3.669373, 1.806101], [0.012801, 0.962676, 2.775931], [6.168637, 2.740683, 3.805873], [6.169215, -0.023205, 4.41257], [-0.00995, 1.889257, 15.314004], [2.047798, 3.696164, 14.006377], [6.151959, 0.931087, 13.394127], [-0.00397, 2.707846, 12.372194], [-0.002537, 0.012988, 11.399989], [6.15532, 1.821891, 10.520279], [-0.001224, 3.630794, 9.64057], [0.00021, 0.935936, 8.668365], [2.053881, 2.712695, 7.646432], [6.158041, -0.052382, 7.034182], [0.00619, 1.754525, 5.726555], [2.036624, 3.666987, 16.627989], [4.089603, 5.492405, 17.234686], [2.035838, 7.270412, 18.264628], [2.034168, 4.563715, 19.234458], [4.086213, 6.374743, 20.091038], [4.085816, 3.619369, 21.029287], [0.014826, 6.447651, 0.949521], [2.066871, 8.258679, 1.806101], [2.065201, 5.551982, 2.775931], [0.011437, 7.329989, 3.805873], [0.012015, 4.566101, 4.41257], [2.04245, 6.478563, 15.314004], [4.100198, 8.28547, 14.006377], [-0.005241, 5.520393, 13.394127], [2.04843, 7.297152, 12.372194], [2.049863, 4.602294, 11.399989], [-0.00188, 6.411197, 10.520279], [2.051176, 8.2201, 9.64057], [2.05261, 5.525242, 8.668365], [4.106281, 7.302001, 7.646432], [0.000841, 4.536924, 7.034182], [2.05859, 6.343831, 5.726555]]}}, {"cell": "Σ5(210) tilt boundary with one I", "site": "in place of one Ag, 0.1 Å from site 3, 12 neighbours at 3.09–3.24 Å and the next at 4.10", "energy_from_the_grain_eV": -0.85, "k_mesh": [4, 4, 2], "energy_eV": -669064.8063807619, "stress_GPa": [[0.2902, 0.0016, -0.0443], [0.0016, 0.2459, -0.0043], [-0.0443, -0.0043, -1.146]], "total_site_moment_bohr_magnetons": 0.0, "start_made_by": "relaxation in the learned potential PET-OMat", "start_angstrom": {"symbols": ["Ag", "Ag", "Ag", "Ag", "Ag", "Ag", "Ag", "Ag", "Ag", "Ag", "Ag", "Ag", "Ag", "Ag", "Ag", "Ag", "Ag", "Ag", "Ag", "Ag", "Ag", "Ag", "Ag", "Ag", "Ag", "Ag", "Ag", "Ag", "Ag", "Ag", "Ag", "Ag", "Ag", "Ag", "Ag", "Ag", "Ag", "Ag", "Ag", "Ag", "Ag", "Ag", "Ag", "Ag", "Ag", "Ag", "Ag", "Ag", "Ag", "Ag", "Ag", "Ag", "Ag", "Ag", "Ag", "I", "Ag", "Ag", "Ag", "Ag", "Ag", "Ag", "Ag", "Ag", "Ag", "Ag", "Ag", "Ag", "Ag", "Ag", "Ag", "Ag", "Ag", "Ag", "Ag", "Ag", "Ag", "Ag", "Ag", "Ag", "Ag", "Ag", "Ag", "Ag", "Ag", "Ag", "Ag", "Ag"], "cell": [[8.2096, 0.0, 0.0], [0.0, 9.178612, 0.0], [-2.086607, -0.99435, 21.018016]], "positions": [[4.085479, 8.270282, 16.633715], [6.087757, 0.880699, 17.42657], [4.087251, 2.687634, 18.348756], [4.086102, -0.056941, 19.299868], [6.139912, 1.79047, 20.163272], [6.14176, -0.973394, 21.062864], [2.066638, 1.866636, 0.990126], [4.118464, 3.682728, 1.842997], [4.116701, 0.98038, 2.792153], [2.064313, 2.766514, 3.838474], [2.064745, 0.001651, 4.415932], [4.093792, 1.838288, 15.318723], [6.068946, 3.719176, 13.986478], [2.104143, 0.906359, 13.205904], [4.102268, 2.711534, 12.303434], [4.103474, -0.016914, 11.338838], [2.049167, 1.827889, 10.453242], [4.104521, 3.637812, 9.605087], [4.105568, 0.946663, 8.638862], [6.160014, 2.729619, 7.610152], [2.055626, -0.039492, 7.027105], [4.112432, 1.76657, 5.722631], [6.056932, 3.690506, 16.663109], [-0.017182, 5.451821, 17.275173], [6.13121, 7.256939, 18.297533], [6.133789, 4.563846, 19.278816], [-0.019207, 6.373122, 20.120724], [-0.019642, 3.640266, 21.101099], [4.118875, 6.459822, 0.984127], [6.170408, 8.270189, 1.827303], [6.168367, 5.579835, 2.803619], [4.115892, 7.356838, 3.831206], [4.120565, 4.592317, 4.422545], [6.150564, 6.44367, 15.319467], [-0.00294, 8.185834, 13.979462], [4.100917, 5.560373, 13.368104], [6.147817, 7.282621, 12.345303], [6.152043, 4.599478, 11.372086], [4.104008, 6.40162, 10.49102], [6.163058, 8.213853, 9.615709], [6.159322, 5.533893, 8.652471], [0.001945, 7.319948, 7.632762], [4.104948, 4.557907, 7.02767], [6.165347, 6.36518, 5.731334], [-0.017211, 8.160726, 16.659931], [2.086175, 0.880652, 17.430222], [-0.0187, 2.735771, 18.387177], [-0.019003, -0.033664, 19.269987], [2.031488, 1.79126, 20.164245], [2.028345, -0.972597, 21.063151], [6.170898, 1.865196, 0.989234], [0.013427, 3.681946, 1.840125], [0.01323, 0.980401, 2.791034], [6.167693, 2.764601, 3.827642], [6.16903, 0.002056, 4.415866], [-0.008728, 1.788302, 15.313376], [2.133596, 3.719007, 13.988072], [6.098982, 0.906849, 13.205745], [-0.001671, 2.759904, 12.267225], [-0.001281, 0.004677, 11.371428], [6.15935, 1.827925, 10.453581], [0.000216, 3.643674, 9.587416], [0.000482, 0.943677, 8.636945], [2.052625, 2.729249, 7.609652], [6.155541, -0.040287, 7.027081], [0.004786, 1.765788, 5.716569], [2.117215, 3.690792, 16.664858], [4.087764, 5.533629, 17.268177], [2.042541, 7.256341, 18.298474], [2.038048, 4.5634, 19.279099], [4.085783, 6.364224, 20.128971], [4.08483, 3.630046, 21.085049], [0.013735, 6.458874, 0.9849], [2.065996, 8.270693, 1.825767], [2.066518, 5.579695, 2.811296], [0.0115, 7.357907, 3.827851], [0.008422, 4.592436, 4.415348], [2.038693, 6.444202, 15.319321], [4.102893, 8.295393, 14.004328], [-0.003702, 5.478047, 13.368665], [2.057985, 7.282716, 12.3456], [2.055494, 4.599926, 11.372239], [-0.000614, 6.406618, 10.502046], [2.046032, 8.214293, 9.615625], [2.051476, 5.534077, 8.652304], [4.105898, 7.314756, 7.629213], [0.000382, 4.56195, 7.018053], [2.055969, 6.362129, 5.731134]]}, "relaxed_by_dft_angstrom": {"symbols": ["Ag", "Ag", "Ag", "Ag", "Ag", "Ag", "Ag", "Ag", "Ag", "Ag", "Ag", "Ag", "Ag", "Ag", "Ag", "Ag", "Ag", "Ag", "Ag", "Ag", "Ag", "Ag", "Ag", "Ag", "Ag", "Ag", "Ag", "Ag", "Ag", "Ag", "Ag", "Ag", "Ag", "Ag", "Ag", "Ag", "Ag", "Ag", "Ag", "Ag", "Ag", "Ag", "Ag", "Ag", "Ag", "Ag", "Ag", "Ag", "Ag", "Ag", "Ag", "Ag", "Ag", "Ag", "Ag", "I", "Ag", "Ag", "Ag", "Ag", "Ag", "Ag", "Ag", "Ag", "Ag", "Ag", "Ag", "Ag", "Ag", "Ag", "Ag", "Ag", "Ag", "Ag", "Ag", "Ag", "Ag", "Ag", "Ag", "Ag", "Ag", "Ag", "Ag", "Ag", "Ag", "Ag", "Ag", "Ag"], "cell": [[8.2096, 0.0, 0.0], [0.0, 9.178612, 0.0], [-2.086607, -0.99435, 21.018016]], "positions": [[4.085993, 8.260395, 16.633219], [6.084582, 0.871647, 17.426865], [4.086942, 2.682755, 18.346001], [4.086438, -0.058631, 19.301629], [6.14071, 1.786374, 20.163549], [6.14156, -0.974324, 21.065437], [2.066719, 1.866334, 0.99619], [4.120712, 3.682994, 1.847619], [4.117268, 0.986979, 2.798866], [2.065926, 2.778669, 3.8492], [2.062398, 0.010464, 4.417404], [4.0944, 1.820469, 15.320781], [6.061531, 3.725327, 13.987497], [2.111157, 0.899117, 13.20371], [4.102609, 2.712375, 12.300391], [4.104218, -0.01621, 11.334404], [2.048642, 1.825537, 10.449337], [4.103814, 3.632665, 9.600498], [4.10492, 0.943647, 8.631439], [6.160526, 2.733389, 7.59384], [2.05336, -0.03542, 7.021653], [4.10817, 1.780313, 5.722357], [6.054913, 3.695165, 16.664346], [-0.016668, 5.44442, 17.27841], [6.133701, 7.253424, 18.29668], [6.135761, 4.55831, 19.286633], [-0.018977, 6.369242, 20.123522], [-0.020076, 3.640346, 21.110473], [4.12186, 6.460135, 0.989407], [6.169966, 8.271764, 1.831549], [6.168543, 5.584961, 2.810047], [4.114846, 7.368985, 3.843425], [4.118718, 4.604925, 4.424917], [6.147102, 6.437063, 15.321689], [-0.004015, 8.171643, 13.981047], [4.101108, 5.557967, 13.357539], [6.150897, 7.2798, 12.341637], [6.153833, 4.597475, 11.363959], [4.103541, 6.397974, 10.488027], [6.163169, 8.209418, 9.614446], [6.157118, 5.53384, 8.644029], [0.003068, 7.322835, 7.623411], [4.104147, 4.558924, 7.023236], [6.166874, 6.376753, 5.727046], [-0.017357, 8.145487, 16.659255], [2.089698, 0.871498, 17.429892], [-0.01992, 2.738133, 18.399325], [-0.018777, -0.036173, 19.270077], [2.029341, 1.788117, 20.165409], [2.027953, -0.972881, 21.066715], [6.17068, 1.865457, 0.99356], [0.011218, 3.681522, 1.840974], [0.01284, 0.989059, 2.797313], [6.166702, 2.776939, 3.841811], [6.170899, 0.011253, 4.418151], [-0.009239, 1.788108, 15.305076], [2.143059, 3.723496, 13.988812], [6.093226, 0.900768, 13.200508], [-0.001718, 2.764283, 12.256352], [-0.001609, 0.005172, 11.370756], [6.159036, 1.827129, 10.445521], [-3.8e-05, 3.643667, 9.582632], [0.000578, 0.943366, 8.632912], [2.052401, 2.732594, 7.602397], [6.157413, -0.035459, 7.022845], [0.009388, 1.779875, 5.717314], [2.120478, 3.695371, 16.664427], [4.087899, 5.528939, 17.281156], [2.039195, 7.253593, 18.301507], [2.036402, 4.559157, 19.284365], [4.085711, 6.362462, 20.130199], [4.083987, 3.628054, 21.087753], [0.010311, 6.460459, 0.991499], [2.066058, 8.272547, 1.82661], [2.06574, 5.585531, 2.815207], [0.012714, 7.366975, 3.843716], [0.009934, 4.598363, 4.416877], [2.041694, 6.434781, 15.322565], [4.103263, 8.285529, 14.006961], [-0.002454, 5.469186, 13.36487], [2.054011, 7.279974, 12.345582], [2.053757, 4.595821, 11.364893], [-0.001319, 6.402974, 10.49482], [2.045347, 8.211993, 9.615754], [2.053265, 5.53488, 8.648896], [4.105416, 7.321237, 7.613446], [0.003107, 4.562119, 7.01401], [2.055926, 6.369709, 5.729765]]}}, {"cell": "Σ5(210) tilt boundary with one I", "site": "in place of one Ag, 0.4 Å from site 1, with like sites only 2.62 Å apart, 10 neighbours at 2.69–3.45 Å and the next at 3.88", "energy_from_the_grain_eV": -0.817, "k_mesh": [4, 4, 2], "energy_eV": -669064.7741232348, "stress_GPa": [[0.2544, 0.0068, -0.0275], [0.0068, 0.0515, 0.1207], [-0.0275, 0.1207, -1.1468]], "total_site_moment_bohr_magnetons": 0.0, "start_made_by": "relaxation in the learned potential PET-OMat", "start_angstrom": {"symbols": ["Ag", "Ag", "Ag", "Ag", "Ag", "Ag", "Ag", "Ag", "Ag", "Ag", "Ag", "Ag", "Ag", "Ag", "Ag", "Ag", "Ag", "Ag", "Ag", "Ag", "Ag", "Ag", "Ag", "Ag", "Ag", "Ag", "Ag", "Ag", "Ag", "Ag", "Ag", "Ag", "Ag", "Ag", "Ag", "Ag", "Ag", "Ag", "Ag", "Ag", "Ag", "Ag", "Ag", "Ag", "Ag", "Ag", "Ag", "Ag", "Ag", "Ag", "Ag", "Ag", "Ag", "Ag", "Ag", "Ag", "Ag", "Ag", "Ag", "Ag", "Ag", "Ag", "Ag", "Ag", "Ag", "Ag", "Ag", "Ag", "Ag", "Ag", "Ag", "Ag", "Ag", "Ag", "Ag", "Ag", "Ag", "Ag", "I", "Ag", "Ag", "Ag", "Ag", "Ag", "Ag", "Ag", "Ag", "Ag"], "cell": [[8.2096, 0.0, 0.0], [0.0, 9.178612, 0.0], [-2.086607, -0.99435, 21.018016]], "positions": [[4.08308, 7.987165, 16.811207], [6.108948, 0.785267, 17.28845], [4.084561, 2.564572, 18.2751], [4.083686, -0.122599, 19.304258], [6.131013, 1.677879, 20.131617], [6.134256, -1.063115, 21.082726], [2.064259, 1.775616, 0.976203], [4.119148, 3.596112, 1.825184], [4.113465, 0.903754, 2.798174], [2.063052, 2.689582, 3.803337], [2.063224, -0.071968, 4.420915], [4.09095, 2.336903, 15.308367], [6.202604, 3.822699, 14.007079], [1.92363, 1.137386, 13.272802], [4.103459, 2.84575, 12.337722], [4.106771, 0.144411, 11.287177], [2.055769, 1.942646, 10.456272], [4.107483, 3.733072, 9.602653], [4.109667, 1.0492, 8.603668], [6.166657, 2.816823, 7.588386], [2.044981, 0.044931, 7.025442], [4.110595, 1.772488, 5.70958], [6.231916, 3.550498, 16.652815], [-0.017651, 5.385228, 17.403389], [6.171881, 7.152887, 18.348397], [6.131861, 4.438498, 19.280995], [-0.021401, 6.266, 20.176324], [-0.021706, 3.517601, 21.065874], [4.1247, 6.361501, 0.97628], [6.168769, 8.181097, 1.823659], [6.167047, 5.486154, 2.790143], [4.115609, 7.277698, 3.809489], [4.110994, 4.516259, 4.412779], [6.296364, 6.308528, 15.435894], [0.000703, 8.364598, 14.015457], [4.1072, 5.587141, 13.381653], [6.1728, 7.38833, 12.310042], [6.145695, 4.71275, 11.375333], [4.107149, 6.513922, 10.4826], [6.164326, 8.322275, 9.60706], [6.15545, 5.625525, 8.639615], [0.003453, 7.400425, 7.615087], [4.108389, 4.638305, 7.018641], [6.165346, 6.363736, 5.713691], [-0.020858, 8.172657, 16.655146], [2.059691, 0.784532, 17.287688], [-0.019264, 2.539352, 18.335321], [-0.021802, -0.143339, 19.284324], [2.036072, 1.677158, 20.13156], [2.031305, -1.062234, 21.083754], [6.169183, 1.777065, 0.990324], [0.008971, 3.595773, 1.823882], [0.012794, 0.904045, 2.797891], [6.166437, 2.691156, 3.813757], [6.167158, -0.074827, 4.409744], [-0.014813, 1.815863, 15.354538], [2.003513, 3.83403, 14.00564], [6.283012, 1.131119, 13.25938], [0.000947, 2.887157, 12.275456], [0.003778, 0.107113, 11.365277], [6.158654, 1.943688, 10.454137], [0.002698, 3.748142, 9.589873], [0.002343, 1.04352, 8.641857], [2.051118, 2.81742, 7.590196], [6.171983, 0.044231, 7.01697], [0.008706, 1.777225, 5.709733], [1.940511, 3.549063, 16.650029], [4.08464, 5.271772, 17.267413], [1.997088, 7.154938, 18.351584], [2.03563, 4.437914, 19.278734], [4.083726, 6.268168, 20.110825], [4.082468, 3.519042, 21.049915], [0.00425, 6.361562, 0.977592], [2.063726, 8.183858, 1.842679], [2.064591, 5.490666, 2.783177], [0.008845, 7.278232, 3.809328], [0.015051, 4.516948, 4.406876], [1.885064, 6.313596, 15.440569], [4.105782, 8.611971, 14.200976], [-0.005377, 5.652156, 13.315925], [2.038159, 7.384308, 12.314247], [2.066834, 4.7137, 11.372803], [0.002418, 6.509709, 10.466526], [2.052057, 8.320798, 9.610952], [2.061295, 5.626559, 8.637772], [4.10937, 7.405612, 7.590425], [0.002776, 4.646981, 7.01099], [2.057549, 6.365373, 5.712524]]}, "relaxed_by_dft_angstrom": {"symbols": ["Ag", "Ag", "Ag", "Ag", "Ag", "Ag", "Ag", "Ag", "Ag", "Ag", "Ag", "Ag", "Ag", "Ag", "Ag", "Ag", "Ag", "Ag", "Ag", "Ag", "Ag", "Ag", "Ag", "Ag", "Ag", "Ag", "Ag", "Ag", "Ag", "Ag", "Ag", "Ag", "Ag", "Ag", "Ag", "Ag", "Ag", "Ag", "Ag", "Ag", "Ag", "Ag", "Ag", "Ag", "Ag", "Ag", "Ag", "Ag", "Ag", "Ag", "Ag", "Ag", "Ag", "Ag", "Ag", "Ag", "Ag", "Ag", "Ag", "Ag", "Ag", "Ag", "Ag", "Ag", "Ag", "Ag", "Ag", "Ag", "Ag", "Ag", "Ag", "Ag", "Ag", "Ag", "Ag", "Ag", "Ag", "Ag", "I", "Ag", "Ag", "Ag", "Ag", "Ag", "Ag", "Ag", "Ag", "Ag"], "cell": [[8.2096, 0.0, 0.0], [0.0, 9.178612, 0.0], [-2.086607, -0.99435, 21.018016]], "positions": [[4.079319, 7.987582, 16.801403], [6.110671, 0.783328, 17.289941], [4.084582, 2.565822, 18.279857], [4.081099, -0.126112, 19.298928], [6.130522, 1.675464, 20.130173], [6.133358, -1.062644, 21.080379], [2.064151, 1.775946, 0.980633], [4.118588, 3.59811, 1.827452], [4.114554, 0.907692, 2.803628], [2.063682, 2.694672, 3.812988], [2.067771, -0.070462, 4.423961], [4.091249, 2.320119, 15.325007], [6.197328, 3.815416, 14.013823], [1.914529, 1.13436, 13.272994], [4.104637, 2.844553, 12.33489], [4.108213, 0.142795, 11.268157], [2.054747, 1.940277, 10.453385], [4.105587, 3.734609, 9.602745], [4.10941, 1.054991, 8.592932], [6.166719, 2.826195, 7.584144], [2.041441, 0.049048, 7.021779], [4.111778, 1.784335, 5.712087], [6.229869, 3.54411, 16.653339], [-0.018648, 5.375049, 17.398552], [6.166359, 7.149216, 18.342022], [6.130218, 4.439379, 19.28186], [-0.021849, 6.266022, 20.172565], [-0.022223, 3.51763, 21.068219], [4.123348, 6.363281, 0.981232], [6.169062, 8.182405, 1.823034], [6.16615, 5.48928, 2.795555], [4.1169, 7.281375, 3.818865], [4.114571, 4.514247, 4.417726], [6.308147, 6.288894, 15.433504], [0.001312, 8.356039, 14.026423], [4.106939, 5.574072, 13.373629], [6.175712, 7.386116, 12.310839], [6.145179, 4.711349, 11.376473], [4.107095, 6.513143, 10.473445], [6.164032, 8.323097, 9.604786], [6.15765, 5.629555, 8.639572], [0.001283, 7.407293, 7.608019], [4.10988, 4.651507, 7.01786], [6.165157, 6.378072, 5.713715], [-0.020341, 8.166026, 16.660626], [2.058476, 0.783506, 17.284214], [-0.019921, 2.539207, 18.334666], [-0.020203, -0.146238, 19.284887], [2.03565, 1.676305, 20.128958], [2.03177, -1.061983, 21.083767], [6.169043, 1.775183, 0.990659], [0.009512, 3.595478, 1.82709], [0.012845, 0.905599, 2.80387], [6.167663, 2.69444, 3.821358], [6.164264, -0.074392, 4.411505], [-0.013061, 1.816232, 15.358202], [2.010675, 3.827084, 14.009818], [6.294599, 1.127968, 13.264861], [0.000588, 2.888782, 12.277973], [0.002564, 0.102265, 11.365568], [6.159116, 1.94092, 10.452704], [0.001825, 3.746923, 9.589228], [0.001113, 1.045968, 8.637753], [2.050082, 2.827176, 7.582161], [6.174813, 0.05071, 7.011436], [0.009715, 1.7877, 5.706847], [1.942682, 3.543671, 16.648368], [4.08633, 5.268975, 17.258525], [1.999933, 7.150889, 18.349645], [2.036126, 4.439087, 19.282238], [4.084244, 6.266012, 20.114352], [4.083242, 3.518279, 21.052858], [0.005562, 6.362321, 0.982772], [2.063434, 8.185883, 1.841684], [2.066912, 5.494198, 2.7911], [0.008872, 7.285463, 3.821784], [0.014299, 4.518956, 4.40929], [1.875246, 6.293229, 15.440247], [4.104039, 8.609333, 14.181001], [-0.004536, 5.646396, 13.323191], [2.035085, 7.382159, 12.316086], [2.065815, 4.712296, 11.371795], [0.001896, 6.507494, 10.466485], [2.050344, 8.32048, 9.610297], [2.057827, 5.629855, 8.636194], [4.110127, 7.415692, 7.582915], [0.0023, 4.655943, 7.00659], [2.057583, 6.382604, 5.711754]]}}, {"cell": "Σ5(210) tilt boundary with one I", "site": "in place of one Ag, 0.7 Å from site 2, 5 neighbours at 2.91–2.98 Å and the next at 3.27", "energy_from_the_grain_eV": -0.697, "k_mesh": [4, 4, 2], "energy_eV": -669064.6774832064, "stress_GPa": [[0.2564, 0.0042, -0.0399], [0.0042, 0.1015, -0.2063], [-0.0399, -0.2063, -0.8538]], "total_site_moment_bohr_magnetons": 0.0, "start_made_by": "relaxation in the learned potential PET-OMat", "start_angstrom": {"symbols": ["Ag", "Ag", "Ag", "Ag", "Ag", "Ag", "Ag", "Ag", "Ag", "Ag", "Ag", "Ag", "Ag", "Ag", "Ag", "Ag", "Ag", "Ag", "Ag", "Ag", "Ag", "Ag", "Ag", "Ag", "Ag", "Ag", "Ag", "Ag", "Ag", "Ag", "Ag", "Ag", "Ag", "Ag", "Ag", "Ag", "Ag", "Ag", "Ag", "Ag", "Ag", "Ag", "Ag", "Ag", "Ag", "Ag", "Ag", "Ag", "Ag", "Ag", "Ag", "Ag", "Ag", "Ag", "Ag", "Ag", "Ag", "I", "Ag", "Ag", "Ag", "Ag", "Ag", "Ag", "Ag", "Ag", "Ag", "Ag", "Ag", "Ag", "Ag", "Ag", "Ag", "Ag", "Ag", "Ag", "Ag", "Ag", "Ag", "Ag", "Ag", "Ag", "Ag", "Ag", "Ag", "Ag", "Ag", "Ag"], "cell": [[8.2096, 0.0, 0.0], [0.0, 9.178612, 0.0], [-2.086607, -0.99435, 21.018016]], "positions": [[4.080318, 8.406811, 16.59721], [6.1402, 1.045385, 17.367511], [4.08344, 2.840853, 18.335151], [4.084677, 0.096026, 19.235666], [6.139686, 1.915841, 20.140387], [6.136953, -0.849574, 21.027405], [2.067435, 1.971261, 0.963136], [4.118429, 3.779159, 1.825162], [4.120191, 1.06659, 2.770912], [2.064714, 2.842645, 3.832096], [2.064644, 0.077984, 4.389029], [3.963881, 2.110202, 15.49846], [6.1541, 3.68972, 14.013544], [2.048984, 0.80784, 13.414867], [4.098324, 2.588568, 12.324267], [4.08148, -0.151528, 11.36469], [2.052112, 1.659318, 10.518948], [4.107526, 3.479871, 9.604256], [4.105211, 0.800356, 8.64856], [6.158559, 2.593103, 7.598622], [2.052712, -0.15758, 6.992596], [4.101506, 1.723773, 5.72112], [6.138877, 3.796692, 16.668269], [-0.029379, 5.638078, 17.265682], [6.139788, 7.406661, 18.247194], [6.138988, 4.707976, 19.273887], [-0.021086, 6.504222, 20.102187], [-0.018675, 3.751563, 21.063366], [4.119725, 6.57118, 0.979533], [6.169826, 8.372013, 1.809141], [6.170012, 5.661726, 2.787782], [4.117546, 7.434743, 3.838016], [4.117053, 4.667644, 4.413576], [6.146585, 6.39224, 15.295512], [0.142136, 7.980132, 13.973026], [4.069922, 5.330931, 13.305306], [6.15481, 7.088662, 12.33518], [6.155639, 4.427843, 11.34019], [4.118537, 6.269299, 10.462253], [6.157017, 8.083818, 9.616734], [6.157107, 5.397898, 8.61634], [0.003891, 7.181537, 7.605077], [4.090754, 4.410821, 7.016368], [6.164316, 6.315423, 5.713393], [-0.012177, 8.405667, 16.597182], [2.034966, 1.030362, 17.336866], [-0.013258, 2.841511, 18.333184], [-0.015882, 0.095806, 19.235754], [2.033204, 1.913947, 20.133847], [2.034324, -0.850638, 21.02201], [6.171178, 1.972377, 0.961918], [0.014312, 3.779659, 1.825391], [0.00989, 1.067697, 2.774174], [6.167661, 2.841543, 3.836162], [6.168667, 0.080168, 4.407643], [0.118182, 2.116924, 15.49444], [2.048789, 3.572313, 14.003533], [6.150745, 0.706955, 13.972381], [0.001403, 2.588755, 12.324325], [0.019829, -0.149836, 11.364764], [6.15584, 1.666425, 10.469463], [-0.004135, 3.479591, 9.604579], [0.000319, 0.801302, 8.649237], [2.05329, 2.584851, 7.660403], [6.157743, -0.174213, 7.015913], [0.016214, 1.725716, 5.721245], [2.038448, 3.844081, 16.66672], [4.10323, 5.640223, 17.269263], [2.03505, 7.396367, 18.257788], [2.034106, 4.710458, 19.273252], [4.088166, 6.504973, 20.106072], [4.084796, 3.750552, 21.06365], [0.013364, 6.572854, 0.979945], [2.067454, 8.371055, 1.799108], [2.064704, 5.664297, 2.788239], [0.010214, 7.435255, 3.837117], [0.011416, 4.665951, 4.413769], [2.0432, 6.421061, 15.358892], [3.953541, 7.976857, 13.9731], [0.02824, 5.332064, 13.30811], [2.048577, 7.122856, 12.230703], [2.050564, 4.440848, 11.345291], [-0.016796, 6.269173, 10.462822], [2.052282, 8.077687, 9.557838], [2.05268, 5.393317, 8.645299], [4.104344, 7.180946, 7.604647], [0.013042, 4.411679, 7.017005], [2.058049, 6.314104, 5.715203]]}, "relaxed_by_dft_angstrom": {"symbols": ["Ag", "Ag", "Ag", "Ag", "Ag", "Ag", "Ag", "Ag", "Ag", "Ag", "Ag", "Ag", "Ag", "Ag", "Ag", "Ag", "Ag", "Ag", "Ag", "Ag", "Ag", "Ag", "Ag", "Ag", "Ag", "Ag", "Ag", "Ag", "Ag", "Ag", "Ag", "Ag", "Ag", "Ag", "Ag", "Ag", "Ag", "Ag", "Ag", "Ag", "Ag", "Ag", "Ag", "Ag", "Ag", "Ag", "Ag", "Ag", "Ag", "Ag", "Ag", "Ag", "Ag", "Ag", "Ag", "Ag", "Ag", "I", "Ag", "Ag", "Ag", "Ag", "Ag", "Ag", "Ag", "Ag", "Ag", "Ag", "Ag", "Ag", "Ag", "Ag", "Ag", "Ag", "Ag", "Ag", "Ag", "Ag", "Ag", "Ag", "Ag", "Ag", "Ag", "Ag", "Ag", "Ag", "Ag", "Ag"], "cell": [[8.2096, 0.0, 0.0], [0.0, 9.178612, 0.0], [-2.086607, -0.99435, 21.018016]], "positions": [[4.069145, 8.392529, 16.602291], [6.14025, 1.028797, 17.394764], [4.082578, 2.837677, 18.334311], [4.082922, 0.088997, 19.242081], [6.13867, 1.91376, 20.143138], [6.13687, -0.85098, 21.031525], [2.067339, 1.976204, 0.970349], [4.117581, 3.784783, 1.830566], [4.121147, 1.077591, 2.769159], [2.063328, 2.859197, 3.843621], [2.063912, 0.092915, 4.386035], [3.93865, 2.094039, 15.50782], [6.154066, 3.711061, 14.016033], [2.049653, 0.803916, 13.406881], [4.100688, 2.587477, 12.313693], [4.084671, -0.151654, 11.34892], [2.05041, 1.653789, 10.511463], [4.106715, 3.476741, 9.600595], [4.104168, 0.800445, 8.63075], [6.158994, 2.595955, 7.587557], [2.053179, -0.166008, 6.981831], [4.101742, 1.734735, 5.714156], [6.139344, 3.779349, 16.666324], [-0.033435, 5.623629, 17.258425], [6.140752, 7.396186, 18.244492], [6.138502, 4.69777, 19.275964], [-0.023075, 6.496929, 20.100775], [-0.016066, 3.750425, 21.06846], [4.119288, 6.574207, 0.985049], [6.169264, 8.375019, 1.805647], [6.169619, 5.672907, 2.794067], [4.117833, 7.450667, 3.846328], [4.117859, 4.681024, 4.414424], [6.146222, 6.368586, 15.299682], [0.128384, 7.990813, 13.9701], [4.065175, 5.333988, 13.317164], [6.154223, 7.088328, 12.32652], [6.156603, 4.425444, 11.336456], [4.115788, 6.263928, 10.464569], [6.156756, 8.08025, 9.6123], [6.156627, 5.38953, 8.616507], [0.001024, 7.181269, 7.605957], [4.08874, 4.410503, 7.009858], [6.167242, 6.329667, 5.711298], [0.001901, 8.390397, 16.602156], [2.034397, 1.017617, 17.351077], [-0.011949, 2.840302, 18.330608], [-0.01539, 0.089407, 19.243127], [2.033196, 1.91337, 20.137885], [2.034423, -0.852433, 21.023989], [6.170643, 1.97658, 0.96755], [0.015604, 3.784679, 1.82653], [0.008976, 1.078597, 2.774515], [6.169609, 2.856583, 3.844124], [6.168585, 0.094272, 4.401354], [0.144618, 2.102028, 15.498842], [2.050679, 3.563639, 13.995715], [6.149615, 0.735787, 14.056123], [-0.000625, 2.587491, 12.315919], [0.015717, -0.151505, 11.349134], [6.156544, 1.663536, 10.449795], [-0.002372, 3.475211, 9.598772], [0.000953, 0.798651, 8.632307], [2.052017, 2.583033, 7.64966], [6.157037, -0.176027, 7.00197], [0.015929, 1.732764, 5.71843], [2.038069, 3.847216, 16.654787], [4.107176, 5.625959, 17.256277], [2.035433, 7.378814, 18.258982], [2.034966, 4.699735, 19.274911], [4.091476, 6.497732, 20.10136], [4.08263, 3.750854, 21.069176], [0.012729, 6.573092, 0.985946], [2.068256, 8.374988, 1.797746], [2.064932, 5.674104, 2.792482], [0.010122, 7.451626, 3.843349], [0.010501, 4.67973, 4.41211], [2.042934, 6.422294, 15.345128], [3.966186, 7.987627, 13.97087], [0.033867, 5.334556, 13.321313], [2.048664, 7.132578, 12.239455], [2.050325, 4.439025, 11.34766], [-0.014393, 6.26365, 10.466367], [2.051802, 8.071981, 9.555368], [2.051317, 5.386192, 8.644948], [4.105542, 7.179105, 7.604398], [0.014715, 4.412555, 7.009124], [2.05754, 6.331493, 5.710608]]}}, {"cell": "clean Σ9(221) tilt boundary", "dft_version": "0.2.0", "k_mesh": [4, 4, 2], "energy_eV": -729973.9654584253, "stress_GPa": [[0.9094, 0.0, -0.0], [0.0, -0.1898, 0.0012], [-0.0, 0.0012, -0.1653]], "total_site_moment_bohr_magnetons": 0.0, "start_made_by": "relaxation in the learned potential PET-OMat", "start_angstrom": {"symbols": ["Ag", "Ag", "Ag", "Ag", "Ag", "Ag", "Ag", "Ag", "Ag", "Ag", "Ag", "Ag", "Ag", "Ag", "Ag", "Ag", "Ag", "Ag", "Ag", "Ag", "Ag", "Ag", "Ag", "Ag", "Ag", "Ag", "Ag", "Ag", "Ag", "Ag", "Ag", "Ag", "Ag", "Ag", "Ag", "Ag", "Ag", "Ag", "Ag", "Ag", "Ag", "Ag", "Ag", "Ag", "Ag", "Ag", "Ag", "Ag", "Ag", "Ag", "Ag", "Ag", "Ag", "Ag", "Ag", "Ag", "Ag", "Ag", "Ag", "Ag", "Ag", "Ag", "Ag", "Ag", "Ag", "Ag", "Ag", "Ag", "Ag", "Ag", "Ag", "Ag", "Ag", "Ag", "Ag", "Ag", "Ag", "Ag", "Ag", "Ag", "Ag", "Ag", "Ag", "Ag", "Ag", "Ag", "Ag", "Ag", "Ag", "Ag", "Ag", "Ag", "Ag", "Ag", "Ag", "Ag"], "cell": [[8.707596, 0.0, -0.0], [-0.0, 8.707596, -0.0], [0.0, -0.87076, 22.539511]], "positions": [[0.721107, 5.164327, 16.982692], [2.172373, 0.85327, 18.207372], [0.721107, 3.188183, 18.85959], [2.172373, 5.669962, 19.395938], [0.721107, -0.659623, 20.12996], [2.172373, 1.745143, 20.911504], [0.721107, 4.210205, 21.51801], [2.172373, 6.636723, 22.15543], [0.721107, 1.18628, 0.41057], [2.172373, 3.612797, 1.04799], [0.721107, 6.07786, 1.654497], [2.172373, 8.482626, 2.43604], [0.721107, 2.153041, 3.170062], [2.172373, 4.634819, 3.706411], [0.721107, 6.969732, 4.358628], [2.172373, 2.658675, 5.583309], [2.172373, 7.520952, 16.382705], [0.721107, 1.277627, 15.784224], [2.172373, 3.648886, 15.05628], [0.721107, 6.07953, 14.312937], [2.172373, -0.187838, 13.683051], [0.721107, 2.218915, 13.018023], [2.172373, 4.634779, 12.289835], [0.721107, 7.057175, 11.613167], [2.172373, 0.765828, 10.952833], [0.721107, 3.188224, 10.276165], [2.172373, 5.604088, 9.547977], [0.721107, 8.010841, 8.882949], [2.172373, 1.743473, 8.253064], [0.721107, 4.174116, 7.50972], [2.172373, 6.545376, 6.781776], [0.721107, 0.302051, 6.183296], [3.623639, 5.164327, 16.982692], [5.074905, 0.85327, 18.207372], [3.623639, 3.188183, 18.85959], [5.074905, 5.669962, 19.395938], [3.623639, -0.659623, 20.12996], [5.074905, 1.745143, 20.911504], [3.623639, 4.210205, 21.51801], [5.074905, 6.636723, 22.15543], [3.623639, 1.18628, 0.41057], [5.074905, 3.612797, 1.04799], [3.623639, 6.07786, 1.654497], [5.074905, 8.482626, 2.43604], [3.623639, 2.153041, 3.170062], [5.074905, 4.634819, 3.706411], [3.623639, 6.969732, 4.358628], [5.074905, 2.658675, 5.583309], [5.074905, 7.520952, 16.382705], [3.623639, 1.277627, 15.784224], [5.074905, 3.648886, 15.05628], [3.623639, 6.07953, 14.312937], [5.074905, -0.187838, 13.683051], [3.623639, 2.218915, 13.018023], [5.074905, 4.634779, 12.289835], [3.623639, 7.057175, 11.613167], [5.074905, 0.765828, 10.952833], [3.623639, 3.188224, 10.276165], [5.074905, 5.604088, 9.547977], [3.623639, 8.010841, 8.882949], [5.074905, 1.743473, 8.253064], [3.623639, 4.174116, 7.50972], [5.074905, 6.545376, 6.781776], [3.623639, 0.302051, 6.183296], [6.526171, 5.164327, 16.982692], [7.977437, 0.85327, 18.207372], [6.526171, 3.188183, 18.85959], [7.977437, 5.669962, 19.395938], [6.526171, -0.659623, 20.12996], [7.977437, 1.745143, 20.911504], [6.526171, 4.210205, 21.51801], [7.977437, 6.636723, 22.15543], [6.526171, 1.18628, 0.41057], [7.977437, 3.612797, 1.04799], [6.526171, 6.07786, 1.654497], [7.977437, 8.482626, 2.43604], [6.526171, 2.153041, 3.170062], [7.977437, 4.634819, 3.706411], [6.526171, 6.969732, 4.358628], [7.977437, 2.658675, 5.583309], [7.977437, 7.520952, 16.382705], [6.526171, 1.277627, 15.784224], [7.977437, 3.648886, 15.05628], [6.526171, 6.07953, 14.312937], [7.977437, -0.187838, 13.683051], [6.526171, 2.218915, 13.018023], [7.977437, 4.634779, 12.289835], [6.526171, 7.057175, 11.613167], [7.977437, 0.765828, 10.952833], [6.526171, 3.188224, 10.276165], [7.977437, 5.604088, 9.547977], [6.526171, 8.010841, 8.882949], [7.977437, 1.743473, 8.253064], [6.526171, 4.174116, 7.50972], [7.977437, 6.545376, 6.781776], [6.526171, 0.302051, 6.183296]]}, "relaxed_by_dft_angstrom": {"symbols": ["Ag", "Ag", "Ag", "Ag", "Ag", "Ag", "Ag", "Ag", "Ag", "Ag", "Ag", "Ag", "Ag", "Ag", "Ag", "Ag", "Ag", "Ag", "Ag", "Ag", "Ag", "Ag", "Ag", "Ag", "Ag", "Ag", "Ag", "Ag", "Ag", "Ag", "Ag", "Ag", "Ag", "Ag", "Ag", "Ag", "Ag", "Ag", "Ag", "Ag", "Ag", "Ag", "Ag", "Ag", "Ag", "Ag", "Ag", "Ag", "Ag", "Ag", "Ag", "Ag", "Ag", "Ag", "Ag", "Ag", "Ag", "Ag", "Ag", "Ag", "Ag", "Ag", "Ag", "Ag", "Ag", "Ag", "Ag", "Ag", "Ag", "Ag", "Ag", "Ag", "Ag", "Ag", "Ag", "Ag", "Ag", "Ag", "Ag", "Ag", "Ag", "Ag", "Ag", "Ag", "Ag", "Ag", "Ag", "Ag", "Ag", "Ag", "Ag", "Ag", "Ag", "Ag", "Ag", "Ag"], "cell": [[8.707596, 0.0, 0.0], [0.0, 8.707596, 0.0], [0.0, -0.87076, 22.539511]], "positions": [[0.721107, 5.164327, 16.982692], [2.172373, 0.85327, 18.207372], [0.721107, 3.188183, 18.85959], [2.172373, 5.669962, 19.395938], [0.721107, -0.659623, 20.12996], [2.172373, 1.745143, 20.911504], [0.721107, 4.210205, 21.51801], [2.172373, 6.636723, 22.15543], [0.721107, 1.18628, 0.41057], [2.172373, 3.612797, 1.04799], [0.721107, 6.07786, 1.654497], [2.172373, 8.482626, 2.43604], [0.721107, 2.153041, 3.170062], [2.172373, 4.634819, 3.706411], [0.721107, 6.969732, 4.358628], [2.172373, 2.658675, 5.583309], [2.172373, 7.520952, 16.382705], [0.721107, 1.277627, 15.784224], [2.172373, 3.648886, 15.05628], [0.721107, 6.07953, 14.312937], [2.172373, -0.187838, 13.683051], [0.721107, 2.218915, 13.018023], [2.172373, 4.634779, 12.289835], [0.721107, 7.057175, 11.613167], [2.172373, 0.765828, 10.952833], [0.721107, 3.188224, 10.276165], [2.172373, 5.604088, 9.547977], [0.721107, 8.010841, 8.882949], [2.172373, 1.743473, 8.253064], [0.721107, 4.174116, 7.50972], [2.172373, 6.545376, 6.781776], [0.721107, 0.302051, 6.183296], [3.623639, 5.164327, 16.982692], [5.074905, 0.85327, 18.207372], [3.623639, 3.188183, 18.85959], [5.074905, 5.669962, 19.395938], [3.623639, -0.659623, 20.12996], [5.074905, 1.745143, 20.911504], [3.623639, 4.210205, 21.51801], [5.074905, 6.636723, 22.15543], [3.623639, 1.18628, 0.41057], [5.074905, 3.612797, 1.04799], [3.623639, 6.07786, 1.654497], [5.074905, 8.482626, 2.43604], [3.623639, 2.153041, 3.170062], [5.074905, 4.634819, 3.706411], [3.623639, 6.969732, 4.358628], [5.074905, 2.658675, 5.583309], [5.074905, 7.520952, 16.382705], [3.623639, 1.277627, 15.784224], [5.074905, 3.648886, 15.05628], [3.623639, 6.07953, 14.312937], [5.074905, -0.187838, 13.683051], [3.623639, 2.218915, 13.018023], [5.074905, 4.634779, 12.289835], [3.623639, 7.057175, 11.613167], [5.074905, 0.765828, 10.952833], [3.623639, 3.188224, 10.276165], [5.074905, 5.604088, 9.547977], [3.623639, 8.010841, 8.882949], [5.074905, 1.743473, 8.253064], [3.623639, 4.174116, 7.50972], [5.074905, 6.545376, 6.781776], [3.623639, 0.302051, 6.183296], [6.526171, 5.164327, 16.982692], [7.977437, 0.85327, 18.207372], [6.526171, 3.188183, 18.85959], [7.977437, 5.669962, 19.395938], [6.526171, -0.659623, 20.12996], [7.977437, 1.745143, 20.911504], [6.526171, 4.210205, 21.51801], [7.977437, 6.636723, 22.15543], [6.526171, 1.18628, 0.41057], [7.977437, 3.612797, 1.04799], [6.526171, 6.07786, 1.654497], [7.977437, 8.482626, 2.43604], [6.526171, 2.153041, 3.170062], [7.977437, 4.634819, 3.706411], [6.526171, 6.969732, 4.358628], [7.977437, 2.658675, 5.583309], [7.977437, 7.520952, 16.382705], [6.526171, 1.277627, 15.784224], [7.977437, 3.648886, 15.05628], [6.526171, 6.07953, 14.312937], [7.977437, -0.187838, 13.683051], [6.526171, 2.218915, 13.018023], [7.977437, 4.634779, 12.289835], [6.526171, 7.057175, 11.613167], [7.977437, 0.765828, 10.952833], [6.526171, 3.188224, 10.276165], [7.977437, 5.604088, 9.547977], [6.526171, 8.010841, 8.882949], [7.977437, 1.743473, 8.253064], [6.526171, 4.174116, 7.50972], [7.977437, 6.545376, 6.781776], [6.526171, 0.302051, 6.183296]]}}, {"cell": "Σ9(221) tilt boundary with one I", "site": "in place of one Ag, 0.3 Å from site 3, with like sites only 2.90 Å apart, 11 neighbours at 2.78–3.30 Å and the next at 3.79", "energy_from_the_grain_eV": -0.404, "k_mesh": [4, 4, 2], "energy_eV": -729897.11125303, "stress_GPa": [[0.0031, -0.0, -0.0], [-0.0, -1.1017, -0.0199], [-0.0, -0.0199, -0.9126]], "total_site_moment_bohr_magnetons": 0.0, "start_made_by": "relaxation in the learned potential PET-OMat", "start_angstrom": {"symbols": ["Ag", "Ag", "Ag", "Ag", "Ag", "Ag", "Ag", "Ag", "Ag", "Ag", "Ag", "Ag", "Ag", "Ag", "Ag", "Ag", "Ag", "Ag", "Ag", "Ag", "Ag", "Ag", "Ag", "Ag", "Ag", "Ag", "Ag", "Ag", "Ag", "Ag", "Ag", "Ag", "Ag", "Ag", "Ag", "Ag", "Ag", "Ag", "Ag", "Ag", "Ag", "Ag", "Ag", "Ag", "Ag", "Ag", "Ag", "Ag", "Ag", "Ag", "Ag", "Ag", "Ag", "Ag", "Ag", "Ag", "Ag", "Ag", "Ag", "Ag", "Ag", "Ag", "Ag", "I", "Ag", "Ag", "Ag", "Ag", "Ag", "Ag", "Ag", "Ag", "Ag", "Ag", "Ag", "Ag", "Ag", "Ag", "Ag", "Ag", "Ag", "Ag", "Ag", "Ag", "Ag", "Ag", "Ag", "Ag", "Ag", "Ag", "Ag", "Ag", "Ag", "Ag", "Ag", "Ag"], "cell": [[8.707596, 0.0, 0.0], [0.0, 8.707596, 0.0], [0.0, -0.87076, 22.539511]], "positions": [[0.720286, 5.161727, 16.988273], [2.171242, 0.853455, 18.205054], [0.721655, 3.185401, 18.857045], [2.172552, 5.670009, 19.379685], [0.719825, -0.662855, 20.11733], [2.172546, 1.727911, 20.89229], [0.720429, 4.209012, 21.499172], [2.170036, 6.631603, 22.121658], [0.718323, 1.173629, 0.414157], [2.164047, 3.593662, 0.987016], [0.71211, 6.087718, 1.624089], [2.17458, 8.451335, 2.411204], [0.723956, 2.120278, 3.192351], [2.13404, 4.608424, 3.588477], [0.708931, 6.94018, 4.36449], [2.093561, 2.872644, 5.626649], [2.17274, 7.520093, 16.397898], [0.721725, 1.281, 15.798304], [2.173845, 3.650023, 15.072563], [0.722905, 6.08766, 14.339081], [2.173865, -0.176517, 13.706979], [0.72436, 2.222218, 13.041612], [2.174513, 4.646065, 12.321094], [0.718836, 7.077568, 11.656403], [2.173797, 0.771193, 10.972236], [0.714132, 3.205213, 10.336831], [2.173237, 5.640593, 9.60659], [0.727564, 8.021606, 8.897599], [2.146983, 1.782764, 8.306925], [0.695029, 4.191206, 7.624991], [2.136312, 6.45828, 6.798757], [0.652124, 0.333985, 6.183581], [3.624583, 5.167063, 16.98392], [5.077925, 0.853455, 18.205054], [3.624583, 3.181691, 18.837844], [5.076614, 5.670009, 19.379685], [3.624583, -0.666518, 20.1108], [5.07662, 1.727911, 20.89229], [3.624583, 4.200395, 21.474917], [5.07913, 6.631603, 22.121658], [3.624583, 1.164284, 0.393547], [5.085119, 3.593662, 0.987016], [3.624583, 6.061714, 1.579576], [5.074586, 8.451335, 2.411204], [3.624583, 2.197927, 3.112295], [5.115127, 4.608424, 3.588477], [3.624583, 6.774221, 4.293078], [5.155605, 2.872644, 5.626649], [5.076427, 7.520093, 16.397898], [3.624583, 1.282059, 15.797558], [5.075321, 3.650023, 15.072563], [3.624583, 6.086704, 14.334186], [5.075301, -0.176517, 13.706979], [3.624583, 2.224096, 13.038122], [5.074653, 4.646065, 12.321094], [3.624583, 7.073787, 11.659401], [5.075369, 0.771193, 10.972236], [3.624583, 3.198948, 10.317808], [5.075929, 5.640593, 9.60659], [3.624583, 8.0163, 8.917549], [5.102184, 1.782764, 8.306925], [3.624583, 4.191231, 7.606144], [5.112854, 6.45828, 6.798757], [3.624583, 0.367883, 5.850281], [6.52888, 5.161727, 16.988273], [7.978381, 0.860383, 18.213478], [6.527512, 3.185401, 18.857045], [7.978381, 5.668487, 19.390792], [6.529341, -0.662855, 20.11733], [7.978381, 1.737709, 20.914775], [6.528737, 4.209012, 21.499172], [7.978381, 6.640217, 22.138244], [6.530843, 1.173629, 0.414157], [7.978381, 3.606189, 1.034859], [6.537056, 6.087718, 1.624089], [7.978381, 8.476738, 2.453245], [6.52521, 2.120278, 3.192351], [7.978381, 4.608977, 3.664024], [6.540235, 6.94018, 4.36449], [7.978381, 2.729049, 5.621171], [7.978381, 7.521003, 16.408028], [6.527442, 1.281, 15.798304], [7.978381, 3.646845, 15.074682], [6.526261, 6.08766, 14.339081], [7.978381, -0.177151, 13.715813], [6.524806, 2.222218, 13.041612], [7.978381, 4.648542, 12.337883], [6.53033, 7.077568, 11.656403], [7.978381, 0.769626, 10.981142], [6.535034, 3.205213, 10.336831], [7.978381, 5.636931, 9.619503], [6.521603, 8.021606, 8.897599], [7.978381, 1.749437, 8.291155], [6.554137, 4.191206, 7.624991], [7.978381, 6.559251, 6.810199], [6.597042, 0.333985, 6.183581]]}, "relaxed_by_dft_angstrom": {"symbols": ["Ag", "Ag", "Ag", "Ag", "Ag", "Ag", "Ag", "Ag", "Ag", "Ag", "Ag", "Ag", "Ag", "Ag", "Ag", "Ag", "Ag", "Ag", "Ag", "Ag", "Ag", "Ag", "Ag", "Ag", "Ag", "Ag", "Ag", "Ag", "Ag", "Ag", "Ag", "Ag", "Ag", "Ag", "Ag", "Ag", "Ag", "Ag", "Ag", "Ag", "Ag", "Ag", "Ag", "Ag", "Ag", "Ag", "Ag", "Ag", "Ag", "Ag", "Ag", "Ag", "Ag", "Ag", "Ag", "Ag", "Ag", "Ag", "Ag", "Ag", "Ag", "Ag", "Ag", "I", "Ag", "Ag", "Ag", "Ag", "Ag", "Ag", "Ag", "Ag", "Ag", "Ag", "Ag", "Ag", "Ag", "Ag", "Ag", "Ag", "Ag", "Ag", "Ag", "Ag", "Ag", "Ag", "Ag", "Ag", "Ag", "Ag", "Ag", "Ag", "Ag", "Ag", "Ag", "Ag"], "cell": [[8.707596, 0.0, 0.0], [0.0, 8.707596, 0.0], [0.0, -0.87076, 22.539511]], "positions": [[0.718595, 5.169233, 16.990108], [2.170236, 0.856197, 18.205638], [0.720905, 3.189088, 18.844579], [2.172779, 5.673303, 19.377212], [0.720874, -0.670638, 20.105563], [2.172755, 1.728977, 20.88495], [0.721352, 4.204739, 21.493336], [2.170085, 6.629015, 22.121677], [0.718274, 1.169404, 0.401903], [2.163228, 3.590447, 0.989347], [0.712747, 6.086268, 1.625769], [2.173679, 8.453849, 2.408115], [0.722105, 2.120108, 3.182379], [2.13726, 4.611469, 3.59612], [0.708436, 6.941625, 4.364136], [2.090819, 2.876002, 5.62244], [2.173228, 7.524678, 16.409542], [0.720107, 1.290441, 15.805261], [2.17282, 3.647875, 15.085705], [0.722406, 6.093116, 14.345342], [2.171806, -0.175599, 13.713312], [0.723565, 2.221049, 13.042914], [2.172472, 4.641768, 12.33235], [0.717691, 7.074843, 11.658325], [2.174876, 0.767056, 10.976463], [0.715186, 3.203725, 10.333133], [2.173503, 5.637267, 9.610777], [0.728018, 8.020959, 8.894364], [2.146024, 1.783425, 8.31387], [0.693783, 4.192903, 7.614861], [2.131077, 6.450486, 6.804898], [0.65097, 0.332578, 6.17884], [3.624583, 5.172423, 16.983386], [5.07893, 0.856197, 18.205638], [3.624583, 3.184537, 18.824965], [5.076387, 5.673303, 19.377212], [3.624583, -0.672978, 20.096619], [5.076411, 1.728977, 20.88495], [3.624583, 4.196934, 21.471901], [5.079081, 6.629015, 22.121677], [3.624583, 1.159779, 0.380221], [5.085938, 3.590447, 0.989347], [3.624583, 6.061605, 1.583814], [5.075487, 8.453849, 2.408115], [3.624583, 2.193416, 3.097868], [5.111906, 4.611469, 3.59612], [3.624583, 6.779661, 4.296297], [5.158347, 2.876002, 5.62244], [5.075938, 7.524678, 16.409542], [3.624583, 1.286292, 15.799996], [5.076346, 3.647875, 15.085705], [3.624583, 6.089774, 14.340805], [5.07736, -0.175599, 13.713312], [3.624583, 2.227856, 13.039556], [5.076694, 4.641768, 12.33235], [3.624583, 7.067572, 11.665799], [5.07429, 0.767056, 10.976463], [3.624583, 3.199542, 10.31734], [5.075664, 5.637267, 9.610777], [3.624583, 8.011289, 8.926053], [5.103142, 1.783425, 8.31387], [3.624583, 4.190948, 7.600912], [5.118089, 6.450486, 6.804898], [3.624583, 0.374281, 5.84779], [6.530571, 5.169233, 16.990108], [7.978381, 0.861282, 18.217072], [6.528261, 3.189088, 18.844579], [7.978381, 5.676125, 19.391155], [6.528292, -0.670638, 20.105563], [7.978381, 1.736899, 20.908864], [6.527814, 4.204739, 21.493336], [7.978381, 6.636087, 22.140768], [6.530892, 1.169404, 0.401903], [7.978381, 3.605193, 1.031815], [6.536419, 6.086268, 1.625769], [7.978381, 8.482215, 2.456334], [6.527061, 2.120108, 3.182379], [7.978381, 4.612702, 3.667226], [6.54073, 6.941625, 4.364136], [7.978381, 2.724919, 5.610404], [7.978381, 7.5259, 16.421611], [6.529059, 1.290441, 15.805261], [7.978381, 3.646183, 15.086347], [6.52676, 6.093116, 14.345342], [7.978381, -0.177029, 13.725308], [6.525601, 2.221049, 13.042914], [7.978381, 4.643602, 12.345815], [6.531475, 7.074843, 11.658325], [7.978381, 0.76632, 10.978607], [6.533981, 3.203725, 10.333133], [7.978381, 5.636934, 9.622434], [6.521148, 8.020959, 8.894364], [7.978381, 1.748019, 8.28426], [6.555383, 4.192903, 7.614861], [7.978381, 6.558586, 6.808985], [6.598196, 0.332578, 6.17884]]}}, {"cell": "Σ9(221) tilt boundary with one I", "site": "in place of one Ag, 0.1 Å from site 1, with like sites only 2.90 Å apart, 10 neighbours at 2.86–3.12 Å and the next at 3.96", "energy_from_the_grain_eV": -0.387, "k_mesh": [4, 4, 2], "energy_eV": -729897.0503442785, "stress_GPa": [[-0.0645, -0.0, -0.0], [-0.0, -1.0045, -0.1156], [-0.0, -0.1156, -1.3832]], "total_site_moment_bohr_magnetons": 0.0, "start_made_by": "relaxation in the learned potential PET-OMat", "start_angstrom": {"symbols": ["Ag", "Ag", "Ag", "Ag", "Ag", "Ag", "Ag", "Ag", "Ag", "Ag", "Ag", "Ag", "Ag", "Ag", "Ag", "Ag", "Ag", "Ag", "Ag", "Ag", "Ag", "Ag", "Ag", "Ag", "Ag", "Ag", "Ag", "Ag", "Ag", "Ag", "Ag", "Ag", "Ag", "Ag", "Ag", "Ag", "Ag", "Ag", "Ag", "Ag", "Ag", "Ag", "Ag", "Ag", "Ag", "Ag", "Ag", "Ag", "Ag", "Ag", "Ag", "Ag", "Ag", "Ag", "Ag", "Ag", "Ag", "Ag", "Ag", "Ag", "Ag", "Ag", "Ag", "Ag", "Ag", "Ag", "Ag", "Ag", "Ag", "Ag", "Ag", "Ag", "Ag", "Ag", "Ag", "Ag", "Ag", "Ag", "I", "Ag", "Ag", "Ag", "Ag", "Ag", "Ag", "Ag", "Ag", "Ag", "Ag", "Ag", "Ag", "Ag", "Ag", "Ag", "Ag", "Ag"], "cell": [[8.707596, 0.0, 0.0], [0.0, 8.707596, 0.0], [0.0, -0.87076, 22.539511]], "positions": [[0.724844, 5.187086, 16.984117], [2.173317, 0.845609, 18.202437], [0.722961, 3.177439, 18.817849], [2.173317, 5.648339, 19.387995], [0.723284, -0.684186, 20.097339], [2.173317, 1.728336, 20.877762], [0.728616, 4.176776, 21.482075], [2.173317, 6.60906, 22.120317], [0.734648, 1.167238, 0.355005], [2.173317, 3.564523, 1.021127], [0.731562, 6.039267, 1.613778], [2.173317, 8.443177, 2.394781], [0.725385, 2.069884, 3.183419], [2.173317, 4.582175, 3.65345], [0.794652, 6.937186, 4.373019], [2.173317, 2.683017, 5.594526], [2.173317, 7.534466, 16.382814], [0.724274, 1.30052, 15.797674], [2.173317, 3.672607, 15.077638], [0.723783, 6.102001, 14.324917], [2.173317, -0.159178, 13.705908], [0.726776, 2.253214, 13.052224], [2.173317, 4.666433, 12.312533], [0.72246, 7.093113, 11.649666], [2.173317, 0.811915, 10.993132], [0.726509, 3.22752, 10.313248], [2.173317, 5.644713, 9.582214], [0.72978, 8.081175, 8.954016], [2.173317, 1.799201, 8.282494], [0.723646, 4.203336, 7.527888], [2.173317, 6.592029, 6.840004], [0.735724, 0.326097, 6.210438], [3.62179, 5.187086, 16.984117], [5.070465, 0.839286, 18.195934], [3.623673, 3.177439, 18.817849], [5.072953, 5.646497, 19.377275], [3.623351, -0.684186, 20.097339], [5.0736, 1.721485, 20.860292], [3.618018, 4.176776, 21.482075], [5.073373, 6.599603, 22.100064], [3.611986, 1.167238, 0.355005], [5.06848, 3.559801, 0.980688], [3.615072, 6.039267, 1.613778], [5.041365, 8.456853, 2.290141], [3.62125, 2.069884, 3.183419], [5.027516, 4.538508, 3.592201], [3.551983, 6.937186, 4.373019], [5.083112, 2.678398, 5.588586], [5.073911, 7.529958, 16.381766], [3.622361, 1.30052, 15.797674], [5.073916, 3.670065, 15.0826], [3.622851, 6.102001, 14.324917], [5.074083, -0.157441, 13.716524], [3.619858, 2.253214, 13.052224], [5.074771, 4.658333, 12.326967], [3.624175, 7.093113, 11.649666], [5.071505, 0.814354, 11.015852], [3.620126, 3.22752, 10.313248], [5.075773, 5.622993, 9.620677], [3.616854, 8.081175, 8.954016], [5.051473, 1.800532, 8.308428], [3.622988, 4.203336, 7.527888], [5.014584, 6.605875, 6.982332], [3.61091, 0.326097, 6.210438], [6.527115, 5.191789, 16.982254], [7.983766, 0.839286, 18.195934], [6.527115, 3.166328, 18.785486], [7.981277, 5.646497, 19.377275], [6.527115, -0.690736, 20.083081], [7.98063, 1.721485, 20.860292], [6.527115, 4.158785, 21.428046], [7.980857, 6.599603, 22.100064], [6.527115, 1.160918, 0.334873], [7.985751, 3.559801, 0.980688], [6.527115, 5.990052, 1.51639], [8.012865, 8.456853, 2.290141], [6.527115, 2.122022, 3.121225], [8.026715, 4.538508, 3.592201], [6.527115, 7.020571, 4.459217], [7.971118, 2.678398, 5.588586], [7.980319, 7.529958, 16.381766], [6.527115, 1.301382, 15.805369], [7.980315, 3.670065, 15.0826], [6.527115, 6.098252, 14.332258], [7.980147, -0.157441, 13.716524], [6.527115, 2.250482, 13.064257], [7.979459, 4.658333, 12.326967], [6.527115, 7.087296, 11.675631], [7.982725, 0.814354, 11.015852], [6.527115, 3.212875, 10.325061], [7.978458, 5.622993, 9.620677], [6.527115, 8.05815, 9.015265], [8.002757, 1.800532, 8.308428], [6.527115, 4.204345, 7.557149], [8.039647, 6.605875, 6.982332], [6.527115, 0.393725, 6.408101]]}, "relaxed_by_dft_angstrom": {"symbols": ["Ag", "Ag", "Ag", "Ag", "Ag", "Ag", "Ag", "Ag", "Ag", "Ag", "Ag", "Ag", "Ag", "Ag", "Ag", "Ag", "Ag", "Ag", "Ag", "Ag", "Ag", "Ag", "Ag", "Ag", "Ag", "Ag", "Ag", "Ag", "Ag", "Ag", "Ag", "Ag", "Ag", "Ag", "Ag", "Ag", "Ag", "Ag", "Ag", "Ag", "Ag", "Ag", "Ag", "Ag", "Ag", "Ag", "Ag", "Ag", "Ag", "Ag", "Ag", "Ag", "Ag", "Ag", "Ag", "Ag", "Ag", "Ag", "Ag", "Ag", "Ag", "Ag", "Ag", "Ag", "Ag", "Ag", "Ag", "Ag", "Ag", "Ag", "Ag", "Ag", "Ag", "Ag", "Ag", "Ag", "Ag", "Ag", "I", "Ag", "Ag", "Ag", "Ag", "Ag", "Ag", "Ag", "Ag", "Ag", "Ag", "Ag", "Ag", "Ag", "Ag", "Ag", "Ag", "Ag"], "cell": [[8.707596, 0.0, 0.0], [0.0, 8.707596, 0.0], [0.0, -0.87076, 22.539511]], "positions": [[0.724366, 5.19151, 16.984862], [2.173317, 0.852682, 18.206888], [0.722284, 3.180096, 18.803655], [2.173317, 5.64879, 19.385186], [0.723901, -0.693719, 20.087001], [2.173317, 1.732997, 20.873026], [0.727811, 4.174671, 21.47979], [2.173317, 6.602608, 22.123075], [0.736872, 1.164921, 0.346366], [2.173317, 3.566642, 1.025419], [0.728295, 6.042156, 1.615031], [2.173317, 8.447432, 2.398807], [0.726769, 2.062218, 3.188044], [2.173317, 4.582961, 3.656207], [0.8006, 6.938416, 4.372498], [2.173317, 2.691706, 5.593798], [2.173317, 7.538419, 16.404663], [0.724, 1.310157, 15.804174], [2.173317, 3.671785, 15.08864], [0.724446, 6.107134, 14.332509], [2.173317, -0.157361, 13.714289], [0.727373, 2.255173, 13.050682], [2.173317, 4.663946, 12.317646], [0.721823, 7.090227, 11.651137], [2.173317, 0.804821, 10.993941], [0.72569, 3.223371, 10.309534], [2.173317, 5.637454, 9.584296], [0.730517, 8.075804, 8.94614], [2.173317, 1.795642, 8.278583], [0.723667, 4.203723, 7.52301], [2.173317, 6.588073, 6.839098], [0.737773, 0.333317, 6.196158], [3.622268, 5.19151, 16.984862], [5.070172, 0.84201, 18.201175], [3.62435, 3.180096, 18.803655], [5.072835, 5.650621, 19.378294], [3.622733, -0.693719, 20.087001], [5.072707, 1.722343, 20.857299], [3.618823, 4.174671, 21.47979], [5.075432, 6.600911, 22.104763], [3.609763, 1.164921, 0.346366], [5.068379, 3.558353, 0.985478], [3.618339, 6.042156, 1.615031], [5.040177, 8.466954, 2.294078], [3.619866, 2.062218, 3.188044], [5.019866, 4.52849, 3.592969], [3.546034, 6.938416, 4.372498], [5.0784, 2.687623, 5.594894], [5.073459, 7.535063, 16.396306], [3.622635, 1.310157, 15.804174], [5.075339, 3.669501, 15.088897], [3.622188, 6.107134, 14.332509], [5.074036, -0.154664, 13.722327], [3.619261, 2.255173, 13.050682], [5.075406, 4.658497, 12.330817], [3.624811, 7.090227, 11.651137], [5.07379, 0.808999, 11.014679], [3.620944, 3.223371, 10.309534], [5.07644, 5.619199, 9.618683], [3.616117, 8.075804, 8.94614], [5.051993, 1.792136, 8.304096], [3.622968, 4.203723, 7.52301], [5.006254, 6.602295, 6.979452], [3.608861, 0.333317, 6.196158], [6.527115, 5.196309, 16.982045], [7.984058, 0.84201, 18.201175], [6.527115, 3.169289, 18.776101], [7.981395, 5.650621, 19.378294], [6.527115, -0.695022, 20.07542], [7.981523, 1.722343, 20.857299], [6.527115, 4.156565, 21.426659], [7.978799, 6.600911, 22.104763], [6.527115, 1.162968, 0.333924], [7.985852, 3.558353, 0.985478], [6.527115, 5.98754, 1.51487], [8.014054, 8.466954, 2.294078], [6.527115, 2.110918, 3.137473], [8.034364, 4.52849, 3.592969], [6.527115, 6.994025, 4.464697], [7.97583, 2.687623, 5.594894], [7.980771, 7.535063, 16.396306], [6.527115, 1.311264, 15.812131], [7.978891, 3.669501, 15.088897], [6.527115, 6.106696, 14.337444], [7.980194, -0.154664, 13.722327], [6.527115, 2.25246, 13.063704], [7.978824, 4.658497, 12.330817], [6.527115, 7.087663, 11.671989], [7.98044, 0.808999, 11.014679], [6.527115, 3.209063, 10.319339], [7.977791, 5.619199, 9.618683], [6.527115, 8.052628, 8.997036], [8.002238, 1.792136, 8.304096], [6.527115, 4.208256, 7.547008], [8.047976, 6.602295, 6.979452], [6.527115, 0.403964, 6.383796]]}}, {"cell": "Σ9(221) tilt boundary with one I", "site": "in place of one Ag, 0.5 Å from site 5, with like sites only 2.90 Å apart, 13 neighbours at 2.91–3.64 Å and the next at 4.25", "energy_from_the_grain_eV": -0.372, "k_mesh": [4, 4, 2], "energy_eV": -729897.0594743411, "stress_GPa": [[-0.0578, -0.0, -0.0], [-0.0, -0.9758, -0.1438], [-0.0, -0.1438, -1.1471]], "total_site_moment_bohr_magnetons": 0.0, "start_made_by": "relaxation in the learned potential PET-OMat", "start_angstrom": {"symbols": ["Ag", "Ag", "Ag", "I", "Ag", "Ag", "Ag", "Ag", "Ag", "Ag", "Ag", "Ag", "Ag", "Ag", "Ag", "Ag", "Ag", "Ag", "Ag", "Ag", "Ag", "Ag", "Ag", "Ag", "Ag", "Ag", "Ag", "Ag", "Ag", "Ag", "Ag", "Ag", "Ag", "Ag", "Ag", "Ag", "Ag", "Ag", "Ag", "Ag", "Ag", "Ag", "Ag", "Ag", "Ag", "Ag", "Ag", "Ag", "Ag", "Ag", "Ag", "Ag", "Ag", "Ag", "Ag", "Ag", "Ag", "Ag", "Ag", "Ag", "Ag", "Ag", "Ag", "Ag", "Ag", "Ag", "Ag", "Ag", "Ag", "Ag", "Ag", "Ag", "Ag", "Ag", "Ag", "Ag", "Ag", "Ag", "Ag", "Ag", "Ag", "Ag", "Ag", "Ag", "Ag", "Ag", "Ag", "Ag", "Ag", "Ag", "Ag", "Ag", "Ag", "Ag", "Ag", "Ag"], "cell": [[8.707596, 0.0, 0.0], [0.0, 8.707596, 0.0], [0.0, -0.87076, 22.539511]], "positions": [[0.64275, 5.033334, 16.850969], [2.173317, 0.845181, 18.212954], [0.677825, 3.144608, 18.868591], [2.173317, 5.983493, 19.153596], [0.669277, -0.492992, 20.300788], [2.173317, 1.842488, 20.952784], [0.70827, 4.246573, 21.579947], [2.173317, 6.704938, 22.298989], [0.721913, 1.247805, 0.480915], [2.173317, 3.669642, 1.096513], [0.71832, 6.111439, 1.706023], [2.173317, 8.538458, 2.525861], [0.719836, 2.199415, 3.194161], [2.173317, 4.6628, 3.761338], [0.716813, 6.986871, 4.381758], [2.173317, 2.653567, 5.598207], [2.173317, 7.503685, 16.291111], [0.7195, 1.257779, 15.7906], [2.173317, 3.594772, 14.980881], [0.720548, 6.052832, 14.26304], [2.173317, -0.201791, 13.649599], [0.721659, 2.177553, 12.975615], [2.173317, 4.607736, 12.25376], [0.721691, 7.036483, 11.592444], [2.173317, 0.739623, 10.926569], [0.720868, 3.169154, 10.257888], [2.173317, 5.587775, 9.534166], [0.722011, 7.99146, 8.871958], [2.173317, 1.731673, 8.253638], [0.72068, 4.166282, 7.507949], [2.173317, 6.53365, 6.781617], [0.722635, 0.303105, 6.195283], [3.703884, 5.033334, 16.850969], [5.088051, 0.812373, 18.212928], [3.668809, 3.144608, 18.868591], [5.14283, 5.686822, 19.39463], [3.677357, -0.492992, 20.300788], [5.096161, 1.824912, 20.95302], [3.638364, 4.246573, 21.579947], [5.079695, 6.66812, 22.214673], [3.624721, 1.247805, 0.480915], [5.087478, 3.656648, 1.097712], [3.628314, 6.111439, 1.706023], [5.078592, 8.521177, 2.481019], [3.626798, 2.199415, 3.194161], [5.075829, 4.656452, 3.757587], [3.629821, 6.986871, 4.381758], [5.077348, 2.652037, 5.598286], [5.07471, 7.487954, 16.361006], [3.627135, 1.257779, 15.7906], [5.093723, 3.580784, 14.973684], [3.626086, 6.052832, 14.26304], [5.074434, -0.212506, 13.671425], [3.624975, 2.177553, 12.975615], [5.07922, 4.607268, 12.259932], [3.624944, 7.036483, 11.592444], [5.075915, 0.735609, 10.931861], [3.625766, 3.169154, 10.257888], [5.077334, 5.588376, 9.541356], [3.624623, 7.99146, 8.871958], [5.075608, 1.729133, 8.253294], [3.625954, 4.166282, 7.507949], [5.076767, 6.533104, 6.7849], [3.623999, 0.303105, 6.195283], [6.527115, 5.113311, 16.942225], [7.96618, 0.812373, 18.212928], [6.527115, 3.183699, 18.860522], [7.9114, 5.686822, 19.39463], [6.527115, -0.623408, 20.190633], [7.95807, 1.824912, 20.95302], [6.527115, 4.263375, 21.543074], [7.974535, 6.66812, 22.214673], [6.527115, 1.231902, 0.447462], [7.966752, 3.656648, 1.097712], [6.527115, 6.107143, 1.702587], [7.975638, 8.521177, 2.481019], [6.527115, 2.181589, 3.195891], [7.978402, 4.656452, 3.757587], [6.527115, 6.988619, 4.379069], [7.976882, 2.652037, 5.598286], [7.97952, 7.487954, 16.361006], [6.527115, 1.236628, 15.779248], [7.960508, 3.580784, 14.973684], [6.527115, 6.049475, 14.288853], [7.979796, -0.212506, 13.671425], [6.527115, 2.169246, 12.974027], [7.975011, 4.607268, 12.259932], [6.527115, 7.03696, 11.606311], [7.978315, 0.735609, 10.931861], [6.527115, 3.165845, 10.258606], [7.976896, 5.588376, 9.541356], [6.527115, 7.989879, 8.876578], [7.978622, 1.729133, 8.253294], [6.527115, 4.165149, 7.5117], [7.977463, 6.533104, 6.7849], [6.527115, 0.301159, 6.197939]]}, "relaxed_by_dft_angstrom": {"symbols": ["Ag", "Ag", "Ag", "I", "Ag", "Ag", "Ag", "Ag", "Ag", "Ag", "Ag", "Ag", "Ag", "Ag", "Ag", "Ag", "Ag", "Ag", "Ag", "Ag", "Ag", "Ag", "Ag", "Ag", "Ag", "Ag", "Ag", "Ag", "Ag", "Ag", "Ag", "Ag", "Ag", "Ag", "Ag", "Ag", "Ag", "Ag", "Ag", "Ag", "Ag", "Ag", "Ag", "Ag", "Ag", "Ag", "Ag", "Ag", "Ag", "Ag", "Ag", "Ag", "Ag", "Ag", "Ag", "Ag", "Ag", "Ag", "Ag", "Ag", "Ag", "Ag", "Ag", "Ag", "Ag", "Ag", "Ag", "Ag", "Ag", "Ag", "Ag", "Ag", "Ag", "Ag", "Ag", "Ag", "Ag", "Ag", "Ag", "Ag", "Ag", "Ag", "Ag", "Ag", "Ag", "Ag", "Ag", "Ag", "Ag", "Ag", "Ag", "Ag", "Ag", "Ag", "Ag", "Ag"], "cell": [[8.707596, 0.0, 0.0], [0.0, 8.707596, 0.0], [0.0, -0.87076, 22.539511]], "positions": [[0.635997, 5.022219, 16.852734], [2.173317, 0.853501, 18.207435], [0.675269, 3.138022, 18.863786], [2.173317, 6.039236, 19.113383], [0.662516, -0.483769, 20.303436], [2.173317, 1.845966, 20.950965], [0.709969, 4.242426, 21.588037], [2.173317, 6.701361, 22.313229], [0.722625, 1.243812, 0.478086], [2.173317, 3.66753, 1.105979], [0.720155, 6.111074, 1.715138], [2.173317, 8.5469, 2.538847], [0.718883, 2.197304, 3.195347], [2.173317, 4.659754, 3.779865], [0.715751, 6.984738, 4.380928], [2.173317, 2.642301, 5.596856], [2.173317, 7.512588, 16.284106], [0.717759, 1.260196, 15.793238], [2.173317, 3.58828, 14.992802], [0.719934, 6.052652, 14.268027], [2.173317, -0.197416, 13.646977], [0.720867, 2.182388, 12.971892], [2.173317, 4.605975, 12.257927], [0.720012, 7.035545, 11.593862], [2.173317, 0.740228, 10.924074], [0.719965, 3.170027, 10.248387], [2.173317, 5.586563, 9.532951], [0.721302, 7.990096, 8.869111], [2.173317, 1.72607, 8.248362], [0.720795, 4.170177, 7.490619], [2.173317, 6.52979, 6.776376], [0.720336, 0.298863, 6.18614], [3.710638, 5.022219, 16.852734], [5.093852, 0.812316, 18.2145], [3.671365, 3.138022, 18.863786], [5.142371, 5.687706, 19.400487], [3.684118, -0.483769, 20.303436], [5.096543, 1.829968, 20.953184], [3.636665, 4.242426, 21.588037], [5.075669, 6.66448, 22.218987], [3.624009, 1.243812, 0.478086], [5.088338, 3.656137, 1.106418], [3.626479, 6.111074, 1.715138], [5.078623, 8.527367, 2.488752], [3.627751, 2.197304, 3.195347], [5.076457, 4.656227, 3.772866], [3.630883, 6.984738, 4.380928], [5.076019, 2.643902, 5.593383], [5.075915, 7.488417, 16.372052], [3.628876, 1.260196, 15.793238], [5.095415, 3.575984, 14.985395], [3.6267, 6.052652, 14.268027], [5.074605, -0.208779, 13.676605], [3.625767, 2.182388, 12.971892], [5.08018, 4.606751, 12.261685], [3.626623, 7.035545, 11.593862], [5.076486, 0.737039, 10.928887], [3.626669, 3.170027, 10.248387], [5.079249, 5.585941, 9.537978], [3.625333, 7.990096, 8.869111], [5.075571, 1.72639, 8.245548], [3.625839, 4.170177, 7.490619], [5.076823, 6.528713, 6.780018], [3.626298, 0.298863, 6.18614], [6.527115, 5.12055, 16.945765], [7.960378, 0.812316, 18.2145], [6.527115, 3.185304, 18.85038], [7.911859, 5.687706, 19.400487], [6.527115, -0.629341, 20.187094], [7.957687, 1.829968, 20.953184], [6.527115, 4.264079, 21.539678], [7.978561, 6.66448, 22.218987], [6.527115, 1.228186, 0.442763], [7.965893, 3.656137, 1.106418], [6.527115, 6.10679, 1.705255], [7.975607, 8.527367, 2.488752], [6.527115, 2.173876, 3.198893], [7.977774, 4.656227, 3.772866], [6.527115, 6.988776, 4.377313], [7.978211, 2.643902, 5.593383], [7.978315, 7.488417, 16.372052], [6.527115, 1.234102, 15.779035], [7.958815, 3.575984, 14.985395], [6.527115, 6.052619, 14.293376], [7.979625, -0.208779, 13.676605], [6.527115, 2.176411, 12.969632], [7.97405, 4.606751, 12.261685], [6.527115, 7.039437, 11.608915], [7.977744, 0.737039, 10.928887], [6.527115, 3.164985, 10.248034], [7.974981, 5.585941, 9.537978], [6.527115, 7.988845, 8.872577], [7.978659, 1.72639, 8.245548], [6.527115, 4.167991, 7.491214], [7.977407, 6.528713, 6.780018], [6.527115, 0.298292, 6.185707]]}}, {"cell": "clean Σ5(100) twist boundary", "dft_version": "0.2.0", "k_mesh": [4, 4, 2], "energy_eV": -760389.0121489483, "stress_GPa": [[1.06, -0.0286, 0.0035], [-0.0286, 1.1029, 0.0017], [0.0035, 0.0017, 0.3469]], "total_site_moment_bohr_magnetons": 0.0, "start_made_by": "relaxation in the learned potential PET-OMat", "start_angstrom": {"symbols": ["Ag", "Ag", "Ag", "Ag", "Ag", "Ag", "Ag", "Ag", "Ag", "Ag", "Ag", "Ag", "Ag", "Ag", "Ag", "Ag", "Ag", "Ag", "Ag", "Ag", "Ag", "Ag", "Ag", "Ag", "Ag", "Ag", "Ag", "Ag", "Ag", "Ag", "Ag", "Ag", "Ag", "Ag", "Ag", "Ag", "Ag", "Ag", "Ag", "Ag", "Ag", "Ag", "Ag", "Ag", "Ag", "Ag", "Ag", "Ag", "Ag", "Ag", "Ag", "Ag", "Ag", "Ag", "Ag", "Ag", "Ag", "Ag", "Ag", "Ag", "Ag", "Ag", "Ag", "Ag", "Ag", "Ag", "Ag", "Ag", "Ag", "Ag", "Ag", "Ag", "Ag", "Ag", "Ag", "Ag", "Ag", "Ag", "Ag", "Ag", "Ag", "Ag", "Ag", "Ag", "Ag", "Ag", "Ag", "Ag", "Ag", "Ag", "Ag", "Ag", "Ag", "Ag", "Ag", "Ag", "Ag", "Ag", "Ag", "Ag"], "cell": [[8.707596, -2.902532, 0.0], [2.902532, 8.707596, 0.0], [2.322026, 1.161013, 21.199068]], "positions": [[11.021211, 4.079211, 16.88076], [5.206446, 4.1582, 17.155065], [5.296016, 6.994522, 17.153913], [2.237293, 1.16633, 17.154943], [11.03289, 1.100667, 17.155405], [12.455213, 5.500447, 19.139728], [6.668747, 5.534104, 19.210138], [9.589259, 2.657854, 19.149111], [3.795747, 2.606174, 19.139265], [3.732892, 5.552141, 19.139755], [-0.008127, 0.016319, 0.010571], [8.709951, 0.014754, 0.010355], [8.705249, 2.922838, 0.026208], [5.210651, 4.075877, 21.194002], [2.883923, 5.822948, 0.010787], [1.460686, 1.498269, 2.080482], [10.183007, 1.446574, 2.080454], [10.120153, 4.392542, 2.080945], [4.32664, 4.340861, 2.071099], [7.247153, 1.464612, 2.010072], [2.894688, 2.919504, 4.33945], [2.883009, 5.898048, 4.064805], [11.678606, 5.832385, 4.065267], [8.619883, 0.004194, 4.066297], [8.709453, 2.840515, 4.065145], [4.288993, 7.327638, 14.664679], [9.570921, -0.274099, 14.938984], [9.044216, 3.734495, 14.664339], [11.366513, 2.102775, 14.664801], [4.868726, 3.152712, 14.665831], [9.279566, 1.719918, 12.680479], [2.859581, 2.92118, 12.670633], [11.018485, 4.080808, 12.609606], [4.670999, 5.236505, 12.680016], [12.765568, 6.440314, 12.679989], [11.311748, 2.048092, 10.610105], [4.931215, 3.218429, 10.609889], [4.352328, 7.274881, 10.625742], [9.563571, -0.276166, 10.594468], [8.984685, 3.780286, 10.610321], [4.636334, 5.278797, 8.539731], [1.150331, 0.558401, 8.540221], [9.2449, 1.762211, 8.540194], [2.897414, 2.917907, 8.610604], [11.056318, 4.077535, 8.549577], [9.626907, -0.328923, 6.555531], [9.047174, 3.846004, 6.554378], [2.549387, 4.89594, 6.555409], [4.871683, 3.26422, 6.555871], [4.344979, 7.272814, 6.281226], [5.216147, 1.176679, 16.88076], [11.01151, 7.060732, 17.155065], [8.198548, 1.189458, 17.153913], [8.042357, 4.068862, 17.154943], [8.130358, 6.905731, 17.155405], [6.650149, 2.597915, 19.139728], [9.571279, -0.27096, 19.210138], [6.686728, 8.462918, 19.149111], [9.600811, 5.508705, 19.139265], [6.635424, -0.252923, 19.139755], [5.796937, 2.918851, 0.010571], [5.807419, 5.819818, 0.010355], [2.900185, 0.020306, 0.026208], [11.015715, 6.978409, 21.194002], [5.786455, 0.017884, 0.010787], [7.26575, 4.400801, 2.080482], [7.280476, 7.251638, 2.080454], [4.315089, 1.49001, 2.080945], [7.229172, -1.464203, 2.071099], [4.344621, 7.269675, 2.010072], [8.699752, 5.822036, 4.33945], [5.785541, 0.092984, 4.064805], [5.873543, 2.929853, 4.065267], [5.717351, 5.809258, 4.066297], [2.904389, -0.062016, 4.065145], [7.191525, 1.522574, 14.664679], [6.668389, 5.530965, 14.938984], [3.239152, 0.831964, 14.664339], [8.463981, 7.907839, 14.664801], [10.673789, 6.055243, 14.665831], [6.377034, 7.524982, 12.680479], [8.664645, 5.823712, 12.670633], [5.213421, 1.178276, 12.609606], [7.573531, -0.568559, 12.680016], [6.960504, 3.537782, 12.679989], [5.506684, -0.85444, 10.610105], [10.736278, 6.120961, 10.609889], [7.25486, 1.469817, 10.625742], [6.661039, 5.528898, 10.594468], [3.179621, 0.877754, 10.610321], [7.538866, -0.526266, 8.539731], [6.955395, 3.460933, 8.540221], [6.342368, 7.567275, 8.540194], [8.702478, 5.820439, 8.610604], [5.251254, 1.175003, 8.549577], [6.724375, 5.476141, 6.555531], [3.24211, 0.943472, 6.554378], [5.451919, -0.909124, 6.555409], [10.676747, 6.166752, 6.555871], [7.247511, 1.46775, 6.281226]]}, "relaxed_by_dft_angstrom": {"symbols": ["Ag", "Ag", "Ag", "Ag", "Ag", "Ag", "Ag", "Ag", "Ag", "Ag", "Ag", "Ag", "Ag", "Ag", "Ag", "Ag", "Ag", "Ag", "Ag", "Ag", "Ag", "Ag", "Ag", "Ag", "Ag", "Ag", "Ag", "Ag", "Ag", "Ag", "Ag", "Ag", "Ag", "Ag", "Ag", "Ag", "Ag", "Ag", "Ag", "Ag", "Ag", "Ag", "Ag", "Ag", "Ag", "Ag", "Ag", "Ag", "Ag", "Ag", "Ag", "Ag", "Ag", "Ag", "Ag", "Ag", "Ag", "Ag", "Ag", "Ag", "Ag", "Ag", "Ag", "Ag", "Ag", "Ag", "Ag", "Ag", "Ag", "Ag", "Ag", "Ag", "Ag", "Ag", "Ag", "Ag", "Ag", "Ag", "Ag", "Ag", "Ag", "Ag", "Ag", "Ag", "Ag", "Ag", "Ag", "Ag", "Ag", "Ag", "Ag", "Ag", "Ag", "Ag", "Ag", "Ag", "Ag", "Ag", "Ag", "Ag"], "cell": [[8.707596, -2.902532, 0.0], [2.902532, 8.707596, 0.0], [2.322026, 1.161013, 21.199068]], "positions": [[11.021211, 4.079211, 16.88076], [5.206446, 4.1582, 17.155065], [5.296016, 6.994522, 17.153913], [2.237293, 1.16633, 17.154943], [11.03289, 1.100667, 17.155405], [12.455213, 5.500447, 19.139728], [6.668747, 5.534104, 19.210138], [9.58926, 2.657854, 19.149111], [3.795747, 2.606173, 19.139265], [3.732892, 5.552141, 19.139755], [-0.008127, 0.016319, 0.010571], [8.709951, 0.014754, 0.010355], [8.705249, 2.922838, 0.026208], [5.210651, 4.075877, 21.194002], [2.883923, 5.822948, 0.010787], [1.460686, 1.498269, 2.080482], [10.183007, 1.446574, 2.080455], [10.120153, 4.392542, 2.080945], [4.32664, 4.340861, 2.071099], [7.247153, 1.464611, 2.010072], [2.894688, 2.919504, 4.33945], [2.883009, 5.898048, 4.064805], [11.678607, 5.832385, 4.065267], [8.619883, 0.004194, 4.066297], [8.709453, 2.840515, 4.065145], [4.288993, 7.327638, 14.664679], [9.570921, -0.274099, 14.938984], [9.044217, 3.734495, 14.664339], [11.366513, 2.102775, 14.664801], [4.868726, 3.152711, 14.665831], [9.279566, 1.719918, 12.680479], [2.859581, 2.92118, 12.670633], [11.018485, 4.080808, 12.609606], [4.670999, 5.236505, 12.680016], [12.765568, 6.440314, 12.679989], [11.311748, 2.048092, 10.610105], [4.931215, 3.218429, 10.609889], [4.352328, 7.274881, 10.625742], [9.563571, -0.276166, 10.594468], [8.984685, 3.780286, 10.610321], [4.636334, 5.278797, 8.539731], [1.150331, 0.558401, 8.540221], [9.2449, 1.762211, 8.540194], [2.897414, 2.917907, 8.610604], [11.056318, 4.077535, 8.549577], [9.626907, -0.328923, 6.555531], [9.047174, 3.846004, 6.554379], [2.549387, 4.89594, 6.555409], [4.871683, 3.26422, 6.555871], [4.344979, 7.272814, 6.281226], [5.216147, 1.176679, 16.88076], [11.01151, 7.060732, 17.155065], [8.198548, 1.189458, 17.153913], [8.042357, 4.068862, 17.154943], [8.130358, 6.905731, 17.155405], [6.650149, 2.597915, 19.139728], [9.571279, -0.27096, 19.210138], [6.686728, 8.462918, 19.149111], [9.600811, 5.508705, 19.139265], [6.635424, -0.252923, 19.139755], [5.796937, 2.918851, 0.010571], [5.807419, 5.819818, 0.010355], [2.900185, 0.020306, 0.026208], [11.015715, 6.978409, 21.194002], [5.786455, 0.017884, 0.010787], [7.26575, 4.400801, 2.080482], [7.280475, 7.251638, 2.080455], [4.315089, 1.49001, 2.080945], [7.229172, -1.464203, 2.071099], [4.344621, 7.269675, 2.010072], [8.699752, 5.822036, 4.33945], [5.785541, 0.092984, 4.064805], [5.873543, 2.929853, 4.065267], [5.717351, 5.809258, 4.066297], [2.904389, -0.062017, 4.065145], [7.191525, 1.522574, 14.664679], [6.668389, 5.530965, 14.938984], [3.239153, 0.831963, 14.664339], [8.463981, 7.907839, 14.664801], [10.67379, 6.055243, 14.665831], [6.377034, 7.524982, 12.680479], [8.664645, 5.823712, 12.670633], [5.213421, 1.178276, 12.609606], [7.573531, -0.568559, 12.680016], [6.960504, 3.537782, 12.679989], [5.506684, -0.85444, 10.610105], [10.736279, 6.120961, 10.609889], [7.25486, 1.469817, 10.625742], [6.661039, 5.528898, 10.594468], [3.179621, 0.877754, 10.610321], [7.538866, -0.526267, 8.539731], [6.955395, 3.460933, 8.540221], [6.342368, 7.567275, 8.540194], [8.702478, 5.820439, 8.610604], [5.251254, 1.175003, 8.549577], [6.724375, 5.476141, 6.555531], [3.24211, 0.943472, 6.554379], [5.451919, -0.909124, 6.555409], [10.676747, 6.166752, 6.555871], [7.247511, 1.46775, 6.281226]]}}, {"cell": "Σ5(100) twist boundary with one I", "site": "in place of one Ag, 0.1 Å from site 2, 12 neighbours at 3.05–3.24 Å and the next at 4.03", "energy_from_the_grain_eV": -0.807, "k_mesh": [4, 4, 2], "energy_eV": -760312.5436676074, "stress_GPa": [[0.2279, -0.0178, -0.0152], [-0.0178, 0.2534, -0.0039], [-0.0152, -0.0039, -0.5808]], "total_site_moment_bohr_magnetons": 0.0, "start_made_by": "relaxation in the learned potential PET-OMat", "start_angstrom": {"symbols": ["Ag", "Ag", "Ag", "Ag", "Ag", "Ag", "Ag", "Ag", "Ag", "Ag", "Ag", "Ag", "Ag", "Ag", "Ag", "Ag", "Ag", "Ag", "Ag", "Ag", "Ag", "Ag", "Ag", "Ag", "Ag", "Ag", "Ag", "Ag", "Ag", "Ag", "Ag", "Ag", "Ag", "Ag", "Ag", "Ag", "Ag", "Ag", "Ag", "Ag", "Ag", "Ag", "Ag", "Ag", "Ag", "Ag", "Ag", "Ag", "Ag", "Ag", "I", "Ag", "Ag", "Ag", "Ag", "Ag", "Ag", "Ag", "Ag", "Ag", "Ag", "Ag", "Ag", "Ag", "Ag", "Ag", "Ag", "Ag", "Ag", "Ag", "Ag", "Ag", "Ag", "Ag", "Ag", "Ag", "Ag", "Ag", "Ag", "Ag", "Ag", "Ag", "Ag", "Ag", "Ag", "Ag", "Ag", "Ag", "Ag", "Ag", "Ag", "Ag", "Ag", "Ag", "Ag", "Ag", "Ag", "Ag", "Ag", "Ag"], "cell": [[8.707596, -2.902532, 0.0], [2.902532, 8.707596, 0.0], [2.322026, 1.161013, 21.199068]], "positions": [[11.022132, 4.082798, 16.893287], [5.208475, 4.282779, 17.137856], [5.288032, 7.049042, 17.172622], [2.123142, 1.174214, 17.141974], [11.082558, 1.118138, 17.176511], [12.449602, 5.506415, 19.177119], [6.67122, 5.54046, 19.232435], [9.601708, 2.662932, 19.187028], [3.768341, 2.654213, 19.232961], [3.736605, 5.567471, 19.176133], [-0.015081, 0.029454, 0.050924], [8.703364, 0.031531, 0.059868], [8.708658, 2.928508, 0.059581], [5.219707, 4.091955, 21.232345], [2.874571, 5.818902, 0.060876], [1.467304, 1.507149, 2.108504], [10.186005, 1.450171, 2.113955], [10.123936, 4.398838, 2.113358], [4.327809, 4.346997, 2.1044], [7.248685, 1.473781, 2.041466], [2.897358, 2.923958, 4.355876], [2.884741, 5.908379, 4.08637], [11.685607, 5.842437, 4.082992], [8.61875, 0.010659, 4.086389], [8.712436, 2.844079, 4.082201], [4.285924, 7.310504, 14.663783], [9.569771, -0.272301, 14.920126], [9.044203, 3.751204, 14.664364], [11.348328, 2.103906, 14.663689], [4.87927, 3.250253, 14.575138], [9.303292, 1.737236, 12.636945], [2.850514, 2.926855, 12.638784], [11.017028, 4.082556, 12.598744], [4.652123, 5.261288, 12.636475], [12.740921, 6.425372, 12.638731], [11.309716, 2.052102, 10.583802], [4.929837, 3.219086, 10.595432], [4.348051, 7.27587, 10.601545], [9.561803, -0.276501, 10.573197], [8.98711, 3.780743, 10.584057], [4.635044, 5.280279, 8.529649], [1.150851, 0.557129, 8.530774], [9.241165, 1.759764, 8.530961], [2.897963, 2.916586, 8.607245], [11.057356, 4.078401, 8.534387], [9.627823, -0.33274, 6.562553], [9.044512, 3.846902, 6.561492], [2.545887, 4.891612, 6.559349], [4.868394, 3.26206, 6.563439], [4.34698, 7.275923, 6.285004], [5.219106, 1.184732, 16.789562], [10.968463, 7.053556, 17.17533], [8.31966, 1.19536, 17.136082], [8.056384, 4.026164, 17.176974], [8.134586, 6.790963, 17.137623], [6.698204, 2.63262, 19.234166], [9.572125, -0.264995, 19.23354], [6.645442, 8.438132, 19.244831], [9.604126, 5.5048, 19.176806], [6.665679, -0.291304, 19.231299], [5.810988, 2.937017, 0.059966], [5.804405, 5.816025, 0.050828], [2.90421, 0.026849, 0.056959], [11.027911, 6.973524, 21.241896], [5.798888, 0.017872, 0.05092], [7.271539, 4.410154, 2.113141], [7.282505, 7.257327, 2.108581], [4.319402, 1.49727, 2.108589], [7.23036, -1.458262, 2.103939], [4.345491, 7.278866, 2.035301], [8.702531, 5.827214, 4.358753], [5.7861, 0.103154, 4.083234], [5.879489, 2.940646, 4.086191], [5.717512, 5.818968, 4.082513], [2.907375, -0.056689, 4.079482], [7.286865, 1.511802, 14.572717], [6.668509, 5.532562, 14.919427], [3.140781, 0.8433, 14.576553], [8.4502, 7.813526, 14.573753], [10.688008, 6.056057, 14.666737], [6.36926, 7.51802, 12.648452], [8.680487, 5.801805, 12.627665], [5.211419, 1.179988, 12.600874], [7.58056, -0.573803, 12.64782], [6.965766, 3.548616, 12.648343], [5.505466, -0.852555, 10.595959], [10.735383, 6.119841, 10.58383], [7.253427, 1.471086, 10.613082], [6.659399, 5.529623, 10.573398], [3.179458, 0.877869, 10.595977], [7.535056, -0.52407, 8.533036], [6.952983, 3.458699, 8.535539], [6.341271, 7.567761, 8.534385], [8.699937, 5.822847, 8.603532], [5.251078, 1.174248, 8.546965], [6.723726, 5.472101, 6.560568], [3.243324, 0.945443, 6.558949], [5.44584, -0.910136, 6.558855], [10.672187, 6.169546, 6.559724], [7.245671, 1.468521, 6.288164]]}, "relaxed_by_dft_angstrom": {"symbols": ["Ag", "Ag", "Ag", "Ag", "Ag", "Ag", "Ag", "Ag", "Ag", "Ag", "Ag", "Ag", "Ag", "Ag", "Ag", "Ag", "Ag", "Ag", "Ag", "Ag", "Ag", "Ag", "Ag", "Ag", "Ag", "Ag", "Ag", "Ag", "Ag", "Ag", "Ag", "Ag", "Ag", "Ag", "Ag", "Ag", "Ag", "Ag", "Ag", "Ag", "Ag", "Ag", "Ag", "Ag", "Ag", "Ag", "Ag", "Ag", "Ag", "Ag", "I", "Ag", "Ag", "Ag", "Ag", "Ag", "Ag", "Ag", "Ag", "Ag", "Ag", "Ag", "Ag", "Ag", "Ag", "Ag", "Ag", "Ag", "Ag", "Ag", "Ag", "Ag", "Ag", "Ag", "Ag", "Ag", "Ag", "Ag", "Ag", "Ag", "Ag", "Ag", "Ag", "Ag", "Ag", "Ag", "Ag", "Ag", "Ag", "Ag", "Ag", "Ag", "Ag", "Ag", "Ag", "Ag", "Ag", "Ag", "Ag", "Ag"], "cell": [[8.707596, -2.902532, 0.0], [2.902532, 8.707596, 0.0], [2.322026, 1.161013, 21.199068]], "positions": [[11.022878, 4.08437, 16.883265], [5.223499, 4.287782, 17.139467], [5.271718, 7.056776, 17.175144], [2.11765, 1.189525, 17.144704], [11.091356, 1.134782, 17.175658], [12.446278, 5.512175, 19.181859], [6.670808, 5.538924, 19.242839], [9.602312, 2.660091, 19.197975], [3.766367, 2.659871, 19.243402], [3.740686, 5.568014, 19.182462], [-0.015038, 0.035678, 0.058807], [8.70667, 0.032793, 0.070508], [8.709125, 2.928077, 0.063579], [5.222462, 4.092277, 21.244747], [2.869671, 5.821959, 0.069637], [1.468835, 1.506349, 2.117145], [10.18655, 1.452535, 2.119827], [10.122746, 4.40159, 2.117323], [4.326305, 4.347168, 2.113189], [7.251476, 1.46849, 2.044765], [2.896228, 2.928164, 4.360574], [2.882068, 5.908548, 4.092316], [11.680972, 5.840435, 4.0845], [8.62347, 0.008398, 4.092256], [8.713636, 2.845048, 4.084018], [4.289936, 7.29969, 14.657299], [9.570402, -0.272576, 14.916327], [9.03961, 3.766585, 14.656779], [11.333736, 2.104017, 14.65474], [4.871125, 3.265515, 14.571309], [9.299548, 1.743328, 12.62689], [2.846584, 2.921654, 12.630069], [11.017827, 4.082828, 12.586453], [4.645036, 5.261251, 12.623805], [12.742534, 6.417201, 12.625407], [11.303002, 2.049049, 10.579308], [4.927485, 3.21903, 10.589759], [4.351337, 7.271187, 10.592102], [9.56029, -0.278442, 10.566986], [8.985067, 3.782998, 10.578638], [4.631328, 5.278647, 8.524364], [1.155896, 0.554994, 8.527661], [9.239624, 1.760081, 8.528117], [2.897082, 2.916988, 8.606674], [11.055879, 4.079785, 8.537936], [9.62868, -0.331832, 6.562193], [9.048084, 3.846099, 6.558361], [2.545014, 4.895465, 6.559799], [4.871515, 3.261849, 6.560874], [4.344505, 7.274917, 6.27883], [5.223203, 1.175513, 16.775514], [10.960746, 7.041284, 17.172824], [8.329502, 1.185286, 17.137161], [8.072872, 4.021849, 17.177348], [8.118087, 6.78604, 17.138729], [6.700261, 2.637891, 19.247066], [9.571774, -0.263204, 19.242965], [6.639603, 8.437078, 19.259018], [9.599347, 5.506104, 19.182081], [6.670514, -0.293482, 19.244401], [5.814052, 2.93526, 0.07131], [5.799458, 5.814264, 0.059379], [2.905598, 0.026632, 0.064471], [11.024466, 6.969533, 21.252135], [5.797171, 0.016071, 0.060339], [7.268475, 4.403884, 2.116538], [7.280976, 7.2526, 2.115044], [4.321154, 1.496713, 2.118427], [7.230132, -1.457925, 2.10983], [4.343726, 7.277632, 2.040437], [8.70054, 5.823142, 4.364237], [5.787507, 0.095231, 4.082439], [5.878645, 2.936011, 4.089545], [5.718931, 5.814431, 4.086261], [2.906725, -0.056751, 4.080737], [7.300374, 1.517042, 14.571682], [6.666217, 5.530813, 14.9154], [3.129064, 0.842344, 14.569745], [8.451521, 7.79633, 14.564689], [10.700389, 6.059443, 14.657051], [6.372408, 7.514568, 12.640848], [8.685538, 5.802335, 12.610975], [5.212966, 1.180561, 12.599975], [7.582385, -0.567315, 12.641113], [6.959158, 3.549339, 12.642659], [5.506881, -0.850163, 10.590356], [10.740409, 6.123852, 10.578401], [7.251301, 1.47337, 10.604558], [6.657576, 5.526757, 10.566714], [3.183259, 0.875146, 10.590034], [7.534556, -0.524815, 8.528849], [6.954638, 3.461762, 8.531709], [6.343809, 7.565705, 8.532374], [8.701958, 5.824537, 8.603265], [5.251814, 1.17675, 8.544291], [6.723746, 5.475736, 6.559799], [3.246593, 0.943704, 6.554369], [5.451085, -0.905742, 6.55692], [10.67857, 6.166113, 6.559756], [7.24854, 1.472625, 6.283092]]}}, {"cell": "Σ5(100) twist boundary with one I", "site": "in place of one Ag, 0.3 Å from site 4, 12 neighbours at 3.06–3.22 Å and the next at 4.02", "energy_from_the_grain_eV": -0.755, "k_mesh": [4, 4, 2], "energy_eV": -760312.490308788, "stress_GPa": [[-0.0455, -0.0253, -0.0056], [-0.0253, -0.0495, -0.0], [-0.0056, -0.0, -0.5946]], "total_site_moment_bohr_magnetons": 0.0, "start_made_by": "relaxation in the learned potential PET-OMat", "start_angstrom": {"symbols": ["Ag", "Ag", "Ag", "Ag", "Ag", "Ag", "Ag", "Ag", "Ag", "Ag", "Ag", "Ag", "Ag", "Ag", "Ag", "Ag", "Ag", "Ag", "Ag", "Ag", "Ag", "Ag", "Ag", "Ag", "Ag", "Ag", "Ag", "Ag", "Ag", "Ag", "Ag", "Ag", "Ag", "Ag", "Ag", "Ag", "Ag", "Ag", "Ag", "Ag", "Ag", "Ag", "Ag", "Ag", "Ag", "Ag", "Ag", "Ag", "Ag", "Ag", "Ag", "Ag", "Ag", "Ag", "Ag", "Ag", "Ag", "Ag", "Ag", "Ag", "Ag", "Ag", "Ag", "Ag", "Ag", "Ag", "Ag", "Ag", "Ag", "Ag", "Ag", "Ag", "Ag", "Ag", "Ag", "Ag", "Ag", "Ag", "Ag", "Ag", "Ag", "Ag", "Ag", "Ag", "Ag", "Ag", "Ag", "Ag", "Ag", "Ag", "Ag", "Ag", "Ag", "I", "Ag", "Ag", "Ag", "Ag", "Ag", "Ag"], "cell": [[8.707596, -2.902532, 0.0], [2.902532, 8.707596, 0.0], [2.322026, 1.161013, 21.199068]], "positions": [[11.023399, 4.084051, 16.91348], [5.210161, 4.164822, 17.191185], [5.302391, 7.001938, 17.184817], [2.23719, 1.170608, 17.193195], [11.036892, 1.097996, 17.188671], [12.455739, 5.504487, 19.163899], [6.672667, 5.537599, 19.229978], [9.595512, 2.662688, 19.166067], [3.800381, 2.609595, 19.159942], [3.736294, 5.559103, 19.155606], [0.003418, 0.015531, 0.014238], [8.720105, 0.022529, 0.015825], [8.707651, 2.918884, 0.032788], [5.213747, 4.080785, 21.203475], [2.892507, 5.821985, 0.016564], [1.464482, 1.494025, 2.083143], [10.179767, 1.449731, 2.084439], [10.152277, 4.369055, 2.052307], [4.330025, 4.352753, 2.074034], [7.251187, 1.468, 2.028983], [2.896302, 2.922908, 4.340332], [2.920491, 5.859366, 4.047783], [11.675514, 5.850765, 4.119482], [8.664624, 0.040121, 4.046888], [8.729512, 2.851472, 4.121274], [4.282449, 7.332532, 14.710338], [9.567799, -0.274421, 14.988122], [9.042195, 3.738563, 14.709585], [11.36143, 2.111545, 14.713912], [4.863265, 3.156252, 14.718081], [9.27888, 1.708283, 12.757266], [2.860862, 2.925193, 12.731083], [11.016357, 4.086189, 12.66089], [4.666832, 5.240693, 12.754451], [12.768851, 6.452631, 12.755897], [11.315305, 2.037631, 10.68475], [4.913946, 3.218665, 10.681597], [4.350354, 7.280583, 10.704074], [9.575689, -0.266643, 10.6658], [8.990238, 3.758804, 10.69075], [4.722165, 5.222328, 8.561846], [1.054513, 0.622455, 8.559467], [9.301597, 1.852545, 8.564973], [2.895539, 2.921033, 8.671161], [11.187043, 4.004674, 8.633482], [9.652262, -0.193725, 6.59001], [10.170781, 4.388245, 6.015748], [2.677284, 4.87206, 6.590403], [4.84412, 3.137459, 6.58893], [4.346573, 7.274095, 6.338558], [5.219723, 1.17893, 16.919048], [11.014922, 7.066577, 17.190218], [8.204311, 1.192255, 17.18825], [8.043432, 4.071428, 17.189549], [8.136663, 6.904023, 17.187658], [6.652115, 2.599936, 19.158361], [9.57257, -0.26914, 19.237623], [6.693883, 8.466748, 19.165961], [9.606916, 5.51254, 19.162978], [6.640524, -0.250558, 19.163683], [5.795632, 2.917959, 0.016699], [5.80536, 5.825412, 0.015262], [2.900372, 0.029726, 0.034293], [11.019047, 6.981365, 21.220042], [5.792676, 0.030249, 0.01482], [7.243196, 4.377203, 2.052025], [7.258414, 7.282746, 2.05113], [4.326244, 1.495716, 2.08344], [7.25951, -1.435227, 2.039977], [4.349475, 7.273254, 2.028792], [8.703856, 5.824999, 4.032199], [5.77419, 0.088992, 4.118099], [5.835102, 2.90146, 4.046791], [5.729763, 5.798063, 4.121015], [2.876005, -0.016525, 4.046345], [7.185318, 1.528137, 14.713578], [6.666435, 5.532271, 14.985655], [3.241422, 0.827817, 14.71736], [8.461036, 7.910407, 14.709708], [10.665899, 6.058998, 14.713215], [6.373807, 7.52781, 12.731678], [8.66011, 5.824994, 12.722827], [5.208895, 1.19023, 12.679016], [7.566112, -0.56514, 12.730585], [6.959201, 3.538953, 12.731948], [5.49452, -0.830456, 10.688313], [10.754169, 6.13352, 10.687972], [7.253053, 1.473306, 10.703141], [6.639114, 5.523263, 10.671321], [3.17064, 0.89616, 10.682238], [7.608277, -0.388196, 8.62018], [6.878278, 3.331053, 8.622679], [6.203209, 7.645852, 8.620292], [8.696694, 5.8274, 8.265563], [5.188096, 1.091789, 8.57317], [7.264988, 4.356736, 6.013173], [3.108756, 0.973905, 6.588134], [4.333121, -1.443183, 6.012645], [10.139829, 7.290085, 6.012545], [7.24476, 1.469826, 6.33668]]}, "relaxed_by_dft_angstrom": {"symbols": ["Ag", "Ag", "Ag", "Ag", "Ag", "Ag", "Ag", "Ag", "Ag", "Ag", "Ag", "Ag", "Ag", "Ag", "Ag", "Ag", "Ag", "Ag", "Ag", "Ag", "Ag", "Ag", "Ag", "Ag", "Ag", "Ag", "Ag", "Ag", "Ag", "Ag", "Ag", "Ag", "Ag", "Ag", "Ag", "Ag", "Ag", "Ag", "Ag", "Ag", "Ag", "Ag", "Ag", "Ag", "Ag", "Ag", "Ag", "Ag", "Ag", "Ag", "Ag", "Ag", "Ag", "Ag", "Ag", "Ag", "Ag", "Ag", "Ag", "Ag", "Ag", "Ag", "Ag", "Ag", "Ag", "Ag", "Ag", "Ag", "Ag", "Ag", "Ag", "Ag", "Ag", "Ag", "Ag", "Ag", "Ag", "Ag", "Ag", "Ag", "Ag", "Ag", "Ag", "Ag", "Ag", "Ag", "Ag", "Ag", "Ag", "Ag", "Ag", "Ag", "Ag", "I", "Ag", "Ag", "Ag", "Ag", "Ag", "Ag"], "cell": [[8.707596, -2.902532, 0.0], [2.902532, 8.707596, 0.0], [2.322026, 1.161013, 21.199068]], "positions": [[11.02785, 4.080456, 16.906134], [5.20749, 4.162007, 17.187678], [5.297869, 7.004515, 17.185168], [2.240461, 1.171525, 17.191572], [11.036272, 1.102491, 17.184907], [12.455036, 5.507561, 19.161801], [6.669388, 5.535963, 19.229577], [9.595222, 2.660916, 19.165694], [3.798065, 2.611309, 19.160111], [3.737638, 5.557342, 19.151247], [0.003481, 0.016199, 0.012381], [8.721378, 0.021281, 0.014693], [8.709642, 2.916449, 0.02604], [5.21169, 4.081387, 21.206485], [2.890603, 5.821798, 0.013523], [1.46463, 1.488749, 2.078315], [10.173399, 1.448403, 2.080541], [10.152432, 4.366855, 2.046395], [4.327909, 4.356593, 2.06554], [7.25081, 1.46816, 2.022222], [2.896316, 2.923493, 4.340822], [2.916253, 5.849061, 4.042192], [11.676956, 5.843255, 4.114995], [8.671603, 0.03463, 4.042565], [8.722418, 2.845682, 4.119748], [4.286764, 7.331894, 14.715958], [9.568178, -0.270585, 14.993601], [9.04452, 3.736823, 14.717152], [11.369489, 2.109221, 14.715453], [4.863746, 3.154591, 14.720939], [9.283517, 1.70872, 12.767725], [2.8626, 2.924296, 12.733482], [11.020436, 4.088518, 12.668037], [4.667916, 5.2375, 12.758115], [12.767215, 6.455134, 12.764155], [11.315404, 2.039447, 10.68662], [4.913956, 3.218972, 10.68244], [4.351174, 7.281989, 10.706453], [9.574367, -0.264734, 10.672552], [8.992501, 3.751187, 10.706084], [4.719683, 5.219804, 8.563581], [1.059854, 0.624809, 8.562816], [9.305032, 1.853389, 8.563516], [2.89267, 2.921842, 8.677434], [11.189371, 4.009746, 8.632361], [9.65491, -0.191543, 6.587054], [10.167707, 4.375835, 6.004949], [2.683559, 4.870271, 6.590133], [4.844798, 3.130244, 6.590949], [4.344579, 7.276187, 6.329861], [5.21926, 1.179133, 16.916299], [11.014351, 7.067424, 17.187262], [8.200589, 1.195901, 17.188255], [8.044954, 4.071488, 17.188509], [8.135353, 6.905787, 17.187757], [6.647501, 2.604197, 19.157921], [9.574567, -0.268353, 19.237058], [6.694323, 8.466352, 19.168693], [9.606759, 5.510528, 19.159445], [6.641878, -0.250219, 19.164029], [5.793955, 2.918683, 0.015438], [5.806288, 5.822015, 0.013464], [2.90126, 0.030306, 0.03129], [11.018595, 6.982239, 21.219421], [5.79054, 0.032405, 0.011125], [7.245151, 4.374642, 2.045775], [7.257139, 7.284278, 2.046851], [4.328566, 1.495091, 2.079909], [7.259082, -1.434622, 2.032265], [4.349564, 7.273505, 2.022018], [8.704611, 5.823708, 4.023428], [5.778991, 0.093675, 4.114399], [5.824263, 2.906725, 4.041181], [5.72441, 5.800842, 4.113648], [2.87801, -0.006693, 4.043792], [7.187269, 1.52801, 14.719776], [6.665074, 5.530143, 14.995668], [3.235631, 0.82879, 14.718324], [8.459376, 7.90886, 14.716256], [10.66742, 6.061194, 14.719019], [6.372727, 7.523436, 12.740912], [8.660496, 5.823082, 12.732077], [5.204859, 1.189921, 12.682722], [7.56314, -0.561379, 12.741227], [6.96031, 3.535295, 12.740808], [5.493807, -0.828092, 10.702995], [10.759869, 6.137186, 10.704071], [7.254458, 1.473049, 10.707935], [6.635467, 5.51936, 10.683398], [3.167729, 0.892815, 10.684834], [7.60844, -0.379448, 8.616849], [6.885546, 3.330376, 8.621765], [6.202161, 7.640993, 8.615966], [8.703162, 5.838123, 8.26873], [5.186084, 1.098661, 8.58523], [7.253986, 4.357935, 6.001523], [3.108625, 0.973436, 6.590517], [4.32913, -1.438025, 5.995428], [10.149715, 7.29023, 6.001271], [7.245005, 1.469509, 6.32914]]}}, {"cell": "Σ5(100) twist boundary with one I", "site": "in place of one Ag, 0.3 Å from site 1, with like sites only 2.71 Å apart, 10 neighbours at 2.79–3.27 Å and the next at 3.56", "energy_from_the_grain_eV": -0.735, "k_mesh": [4, 4, 2], "energy_eV": -760312.471899308, "stress_GPa": [[0.1384, 0.0311, -0.1756], [0.0311, 0.2516, 0.0605], [-0.1756, 0.0605, -0.5833]], "total_site_moment_bohr_magnetons": 0.0, "start_made_by": "relaxation in the learned potential PET-OMat", "start_angstrom": {"symbols": ["Ag", "Ag", "I", "Ag", "Ag", "Ag", "Ag", "Ag", "Ag", "Ag", "Ag", "Ag", "Ag", "Ag", "Ag", "Ag", "Ag", "Ag", "Ag", "Ag", "Ag", "Ag", "Ag", "Ag", "Ag", "Ag", "Ag", "Ag", "Ag", "Ag", "Ag", "Ag", "Ag", "Ag", "Ag", "Ag", "Ag", "Ag", "Ag", "Ag", "Ag", "Ag", "Ag", "Ag", "Ag", "Ag", "Ag", "Ag", "Ag", "Ag", "Ag", "Ag", "Ag", "Ag", "Ag", "Ag", "Ag", "Ag", "Ag", "Ag", "Ag", "Ag", "Ag", "Ag", "Ag", "Ag", "Ag", "Ag", "Ag", "Ag", "Ag", "Ag", "Ag", "Ag", "Ag", "Ag", "Ag", "Ag", "Ag", "Ag", "Ag", "Ag", "Ag", "Ag", "Ag", "Ag", "Ag", "Ag", "Ag", "Ag", "Ag", "Ag", "Ag", "Ag", "Ag", "Ag", "Ag", "Ag", "Ag", "Ag"], "cell": [[8.707596, -2.902532, 0.0], [2.902532, 8.707596, 0.0], [2.322026, 1.161013, 21.199068]], "positions": [[10.86482, 4.088238, 16.849722], [5.257645, 3.994893, 17.243758], [5.438933, 7.051497, 16.932596], [2.428887, 1.35133, 17.21074], [11.096992, 1.189939, 17.17716], [12.566342, 5.540856, 19.237763], [6.811935, 5.483436, 19.251154], [9.659415, 2.639007, 19.186521], [3.873028, 2.621957, 19.243743], [3.802997, 5.537028, 19.213678], [0.087956, 0.012728, 0.060175], [8.785574, 0.013041, 0.075607], [8.803861, 2.918317, 0.063324], [5.308477, 4.071493, 21.232708], [2.993009, 5.810001, 0.040383], [1.550992, 1.483977, 2.113273], [10.270987, 1.443403, 2.106237], [10.207173, 4.385668, 2.122733], [4.414489, 4.323325, 2.099623], [7.327939, 1.470568, 2.046031], [2.928994, 2.908292, 4.350606], [2.977212, 5.883615, 4.073953], [11.753543, 5.835107, 4.106009], [8.69221, 0.001677, 4.063041], [8.804991, 2.821188, 4.102958], [4.058877, 7.393318, 14.535903], [9.508887, -0.266213, 14.91483], [8.989843, 3.727346, 14.629021], [11.251388, 2.086005, 14.62038], [4.775392, 3.162126, 14.695003], [9.181685, 1.722271, 12.642132], [2.781089, 2.955123, 12.625459], [10.890068, 4.108902, 12.564205], [4.587564, 5.241471, 12.67008], [12.632563, 6.498322, 12.641646], [11.226487, 2.07278, 10.588295], [4.848088, 3.237787, 10.588831], [4.255949, 7.294845, 10.618634], [9.471921, -0.252487, 10.564495], [8.892508, 3.798059, 10.583853], [4.547461, 5.297327, 8.530347], [1.062848, 0.572586, 8.544637], [9.165087, 1.780317, 8.534814], [2.824968, 2.947645, 8.601157], [10.976891, 4.098707, 8.538098], [9.558556, -0.31592, 6.578538], [8.954851, 3.87282, 6.578291], [2.452926, 4.917676, 6.536098], [4.803699, 3.283834, 6.545868], [4.308626, 7.276299, 6.295845], [5.322571, 1.121781, 16.905648], [11.248295, 7.013287, 17.183838], [8.263318, 1.139908, 17.15166], [8.048377, 3.97305, 17.165853], [8.486276, 6.769341, 17.049231], [6.742611, 2.541962, 19.201211], [9.6602, -0.253363, 19.259231], [6.840616, 8.476018, 19.222367], [9.717364, 5.473065, 19.177796], [6.747864, -0.305745, 19.146141], [5.896121, 2.895645, 0.056401], [5.906892, 5.794877, 0.040378], [3.006408, 0.001995, 0.07927], [11.099944, 6.974925, 21.243896], [5.874112, 0.001726, 0.054705], [7.354273, 4.381403, 2.113786], [7.362398, 7.237063, 2.109628], [4.396761, 1.482206, 2.119058], [7.312359, -1.480962, 2.101401], [4.428102, 7.2647, 2.04187], [8.73312, 5.811582, 4.354267], [5.877265, 0.077494, 4.071608], [5.945793, 2.928981, 4.108322], [5.78971, 5.802711, 4.065209], [2.998444, -0.084517, 4.101265], [7.133934, 1.53979, 14.68332], [6.712976, 5.395018, 14.787766], [3.101897, 0.90834, 14.597953], [8.305004, 7.979069, 14.61468], [10.473031, 6.13994, 14.710992], [6.258013, 7.555803, 12.650823], [8.570841, 5.858086, 12.625549], [5.122341, 1.21526, 12.592549], [7.464507, -0.53146, 12.665445], [6.877923, 3.517549, 12.644334], [5.409804, -0.824136, 10.592339], [10.635457, 6.153997, 10.587514], [7.160926, 1.482148, 10.600876], [6.567692, 5.547281, 10.579641], [3.087393, 0.904508, 10.592659], [7.44714, -0.507408, 8.518481], [6.86898, 3.474785, 8.539594], [6.259864, 7.58709, 8.544713], [8.621858, 5.850717, 8.604534], [5.16929, 1.192374, 8.529673], [6.651683, 5.491564, 6.581992], [3.147656, 0.967508, 6.575674], [5.35201, -0.891129, 6.534854], [10.610046, 6.183623, 6.546607], [7.211997, 1.471028, 6.290946]]}, "relaxed_by_dft_angstrom": {"symbols": ["Ag", "Ag", "I", "Ag", "Ag", "Ag", "Ag", "Ag", "Ag", "Ag", "Ag", "Ag", "Ag", "Ag", "Ag", "Ag", "Ag", "Ag", "Ag", "Ag", "Ag", "Ag", "Ag", "Ag", "Ag", "Ag", "Ag", "Ag", "Ag", "Ag", "Ag", "Ag", "Ag", "Ag", "Ag", "Ag", "Ag", "Ag", "Ag", "Ag", "Ag", "Ag", "Ag", "Ag", "Ag", "Ag", "Ag", "Ag", "Ag", "Ag", "Ag", "Ag", "Ag", "Ag", "Ag", "Ag", "Ag", "Ag", "Ag", "Ag", "Ag", "Ag", "Ag", "Ag", "Ag", "Ag", "Ag", "Ag", "Ag", "Ag", "Ag", "Ag", "Ag", "Ag", "Ag", "Ag", "Ag", "Ag", "Ag", "Ag", "Ag", "Ag", "Ag", "Ag", "Ag", "Ag", "Ag", "Ag", "Ag", "Ag", "Ag", "Ag", "Ag", "Ag", "Ag", "Ag", "Ag", "Ag", "Ag", "Ag"], "cell": [[8.707596, -2.902532, 0.0], [2.902532, 8.707596, 0.0], [2.322026, 1.161013, 21.199068]], "positions": [[10.859053, 4.094247, 16.853976], [5.252376, 3.964824, 17.24112], [5.42376, 7.014834, 16.931006], [2.438049, 1.354169, 17.198126], [11.094721, 1.197737, 17.182165], [12.561735, 5.542141, 19.244692], [6.809824, 5.478912, 19.266915], [9.659458, 2.639849, 19.196062], [3.870216, 2.612316, 19.250562], [3.802037, 5.527889, 19.231731], [0.09136, 0.00968, 0.065094], [8.783796, 0.010925, 0.083722], [8.804003, 2.922393, 0.068699], [5.301968, 4.06874, 21.245786], [2.990377, 5.812276, 0.051033], [1.552738, 1.482844, 2.121685], [10.268348, 1.443546, 2.113485], [10.209532, 4.389247, 2.130421], [4.412661, 4.322604, 2.106113], [7.326358, 1.473997, 2.04582], [2.930357, 2.907093, 4.355932], [2.978389, 5.881931, 4.076302], [11.755363, 5.84085, 4.108448], [8.695194, 0.006774, 4.066627], [8.805322, 2.826699, 4.103188], [4.065062, 7.395593, 14.522213], [9.50532, -0.262184, 14.913635], [8.992649, 3.730847, 14.632183], [11.251801, 2.084288, 14.619504], [4.778503, 3.173785, 14.682219], [9.181385, 1.72524, 12.639365], [2.783294, 2.957883, 12.609088], [10.890368, 4.110065, 12.557463], [4.585798, 5.243651, 12.66152], [12.629924, 6.501545, 12.635177], [11.224385, 2.072524, 10.582241], [4.85022, 3.239369, 10.580579], [4.255589, 7.296968, 10.612597], [9.468546, -0.252125, 10.562598], [8.894285, 3.799211, 10.581767], [4.542628, 5.296625, 8.526852], [1.060263, 0.575976, 8.543582], [9.164888, 1.778039, 8.535487], [2.82472, 2.946492, 8.601749], [10.973036, 4.100128, 8.538597], [9.554029, -0.314784, 6.57784], [8.95402, 3.86754, 6.575811], [2.448256, 4.917122, 6.532412], [4.807359, 3.280112, 6.545574], [4.307136, 7.277766, 6.292205], [5.330533, 1.116433, 16.896972], [11.252246, 7.016864, 17.180486], [8.263413, 1.145269, 17.151381], [8.051406, 3.975004, 17.166286], [8.489209, 6.782322, 17.054539], [6.742857, 2.546279, 19.210792], [9.661719, -0.256911, 19.264128], [6.837569, 8.467194, 19.223869], [9.713874, 5.476529, 19.182538], [6.7488, -0.303052, 19.152348], [5.892867, 2.894324, 0.063002], [5.906631, 5.79167, 0.047869], [3.008517, -0.00302, 0.084384], [11.102418, 6.975125, 21.253099], [5.873744, -0.000441, 0.059983], [7.354747, 4.3783, 2.11959], [7.365685, 7.230292, 2.112767], [4.396768, 1.477363, 2.121447], [7.318332, -1.476343, 2.102781], [4.431643, 7.265714, 2.048385], [8.737653, 5.812292, 4.359474], [5.879706, 0.071723, 4.070249], [5.941369, 2.927275, 4.10991], [5.796186, 5.800331, 4.065888], [3.005636, -0.085088, 4.104788], [7.136024, 1.54503, 14.684203], [6.714781, 5.396203, 14.776828], [3.104992, 0.923632, 14.584303], [8.304951, 7.978454, 14.610647], [10.475132, 6.143255, 14.710284], [6.261524, 7.557003, 12.645533], [8.574736, 5.860677, 12.618167], [5.125969, 1.216278, 12.581425], [7.46202, -0.525954, 12.660319], [6.881925, 3.516868, 12.63696], [5.408847, -0.823742, 10.585527], [10.633887, 6.15831, 10.581274], [7.161638, 1.484452, 10.592784], [6.566742, 5.545983, 10.575465], [3.08664, 0.901987, 10.588622], [7.443323, -0.506903, 8.513954], [6.871558, 3.475957, 8.536732], [6.258315, 7.585304, 8.54455], [8.620433, 5.849113, 8.60294], [5.166113, 1.19281, 8.530135], [6.647398, 5.493955, 6.581973], [3.14432, 0.963223, 6.576201], [5.350117, -0.886604, 6.532884], [10.610888, 6.183042, 6.543109], [7.211818, 1.470033, 6.284759]]}}], "run_times": ["r²SCAN equation of state in the DFT code (1 atoms): 14 s on 16 vCPUs (Intel Xeon).", "vibrations with the learned potential PET-OMat (108 atoms): 63 s on 16 vCPUs (Intel Xeon).", "search for sites, and vibrations, with the learned potential PET-OMat, 4 runs (88 to 108 atoms): 87 to 279 s each on 16 vCPUs (AMD EPYC, Intel Xeon).", "r²SCAN relaxation, 14 runs (88 to 108 atoms): 119 to 1,281 s each on 16 vCPUs (AMD EPYC, Intel Xeon).", "search for the boundary's structure with the learned potential PET-OMat, 3 runs (88 to 100 atoms): 48 to 56 s each on 16 vCPUs (Intel Xeon)."]}